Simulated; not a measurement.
{"series": "Added H atoms in amorphous In–Ga–Zn oxide (In:Ga:Zn = 1:2:1)", "what_changes": "the site", "about": "These values are gathered from the members' own records, and the series may have further members that aren't given here. A pair of members is compared in the methods that have both. The methods disagree on it if two put it in opposite orders, each by more than any stated margin, and it's otherwise too close to tell if one is within that margin. Signs are counted likewise. A percentage is null where the mean size is within the margin. Agreement between methods doesn't show that they're right.", "quantities": [{"quantity": "the level (+1/−1) from the conduction edge, in eV", "methods_and_checks": ["Plane-wave PAW DFT, in periodic amorphous cells of about 72 metal atoms that a learned potential quenched and r²SCAN relaxed. r²SCAN found the structures, and the hybrids are single points there. DD-PBE0 has 1/ε∞ of exact exchange, and HISS is a double range-separated hybrid. \"HSE06, relaxed\" is no single point, but has each structure converged again in HSE06. At each charge DFT relaxed starting structures about the site, and for a full shell that stayed there a learned potential proposed more. The lowest form at the site was taken, which needn't be the lowest in the cell. Where hops were searched, it then settled, step by step, into any lower minimum that it reaches with its electrons kept, either over less than 0.2 eV or, if that minimum is no hop away, by a way no higher than its lowest hop. Values are for the settled form unless they say otherwise. H was searched throughout one sphere, of radius 3.5 Å about an O, so its forms lie at different places. At +1 it's a hydroxyl. At −1 it was searched as H⁻ on metal, and separately as a hydroxyl beside two electrons that metals trap within 4.2 Å of the H, and a level takes the lower of those in each method unless it says otherwise. That second search mostly began by drawing two metals together as the O between them made way. It had no learned potential, hops or settling, so how fast its form arises is unknown, and charge 0 wasn't started from it. A formation energy has the Fermi level at the conduction edge, counts O from ½O₂ and H from ½H₂ at rest, and has Kumagai and Oba's correction for a charge's images. A level (q/q′) is the Fermi level at which those charges tie. Levels are counted from the same method's conduction edge in the perfect cell, with its atoms at rest, so a negative one is in the gap and a positive one in the band. A site that has no such form, as one that traps nothing, has no value. From each method's conduction edge, 29 levels lay on average 0.57 eV higher in r²SCAN than in the RPA with G₀W₀'s edge, and 0.40 higher in HSE06 (19 and 14% of G₀W₀'s gap). DD-PBE0's and HISS's differed from the RPA's by 2 and 5% of it (root mean squares), though their gaps are 17% wider. In a larger sample r²SCAN's offset from the RPA was about 60% greater in Ga₂O₃ than in In-rich films, and HSE06's 35% (from seven and eight levels), so both probably understate a fall in levels with Ga. Shallow forms may ionise in a larger cell, and are commonest in films with little Ga. We found no measured thermodynamic level or formation energy of this defect in an amorphous film, so those and their trends with composition are unchecked. r²SCAN and HSE06 make H a shallow donor in crystalline ZnO, In₂O₃ and β-Ga₂O₃, as H or muonium is observed to be, while DD-PBE0 and HISS put its (+1/−1) level 0.3 eV under β-Ga₂O₃'s conduction edge. In dense amorphous InGaZnO₄ each method makes the lowest H⁺ stabler than the lowest H⁻ up to the conduction edge, in all eight cells, and in HSE06 no neutral atom was stable at any of 58 sites, as measured carriers and muons imply. A hydroxyl beside two trapped electrons, which was searched after that check, is stabler than the cell's lowest H⁺ at the edge in one of them in DD-PBE0 and HISS, and in none in r²SCAN or HSE06. With no bar set, H⁻'s filled level there (at the 50 or so sites where it stood out from the valence band) was on average 27% shallower in HSE06 than a measured state that grows with H but may be OH's, and 3 to 6% deeper in HISS and DD-PBE0. Five of hydrogen's harmonic wavenumbers in crystalline ZnO and In₂O₃ were 5.3% from measured ones in r²SCAN (root mean square, with the stretches' anharmonicity taken out), which just misses our bar of 5%. HSE06's gap of amorphous InGaZnO₄ is 21% under measured ones, and DD-PBE0's and HISS's are 8 to 9% over."], "members": [{"member": "cell 1, site 118", "r²SCAN": 0.75, "HSE06": 0.53, "DD-PBE0": 0.09, "HISS": 0.16, "HSE06, relaxed": 0.49}, {"member": "cell 1, site 132", "r²SCAN": 0.71, "HSE06": 0.51, "DD-PBE0": 0.08, "HISS": 0.22, "HSE06, relaxed": 0.47}, {"member": "cell 1, site 136", "r²SCAN": 0.98, "HSE06": 0.79, "DD-PBE0": 0.35, "HISS": 0.46, "HSE06, relaxed": 0.74}, {"member": "cell 1, site 142", "r²SCAN": 0.52, "HSE06": 0.39, "DD-PBE0": -0.01, "HISS": 0.23, "HSE06, relaxed": 0.35}, {"member": "cell 2, site 124", "r²SCAN": 0.86, "HSE06": 0.68, "DD-PBE0": 0.25, "HISS": 0.4, "HSE06, relaxed": 0.63}, {"member": "cell 2, site 126", "r²SCAN": 0.75, "HSE06": 0.55, "DD-PBE0": 0.12, "HISS": 0.27, "HSE06, relaxed": 0.5}, {"member": "cell 2, site 80", "note": "Its trapped form is shallow in r²SCAN.", "r²SCAN": 0.79, "HSE06": 0.59, "DD-PBE0": 0.16, "HISS": 0.3, "HSE06, relaxed": 0.55}, {"member": "cell 2, site 98", "r²SCAN": 0.95, "HSE06": 0.77, "DD-PBE0": 0.34, "HISS": 0.42, "HSE06, relaxed": 0.71}, {"member": "cell 3, site 106", "r²SCAN": 0.75, "HSE06": 0.58, "DD-PBE0": 0.17, "HISS": 0.27, "HSE06, relaxed": 0.53}, {"member": "cell 3, site 118", "r²SCAN": 0.52, "HSE06": 0.28, "DD-PBE0": -0.15, "HISS": -0.01, "HSE06, relaxed": 0.25}, {"member": "cell 3, site 125", "note": "Its trapped form is shallow in r²SCAN.", "r²SCAN": 0.82, "HSE06": 0.64, "DD-PBE0": 0.22, "HISS": 0.35, "HSE06, relaxed": 0.61}, {"member": "cell 3, site 150", "note": "Its trapped form is shallow in r²SCAN.", "r²SCAN": 1.09, "HSE06": 0.98, "DD-PBE0": 0.57, "HISS": 0.69, "HSE06, relaxed": 0.94}, {"member": "cell 4, site 139", "r²SCAN": 0.48, "HSE06": 0.38, "DD-PBE0": -0.03, "HISS": 0.16, "HSE06, relaxed": 0.35}, {"member": "cell 4, site 81", "r²SCAN": 0.64, "HSE06": 0.42, "DD-PBE0": -0.03, "HISS": 0.05, "HSE06, relaxed": 0.4}, {"member": "cell 4, site 84", "note": "Its trapped form is shallow in r²SCAN.", "r²SCAN": 0.89, "HSE06": 0.64, "DD-PBE0": 0.21, "HISS": 0.35, "HSE06, relaxed": 0.62}, {"member": "cell 4, site 90", "r²SCAN": 0.96, "HSE06": 0.84, "DD-PBE0": 0.43, "HISS": 0.54, "HSE06, relaxed": 0.79}, {"member": "cell 5, site 151", "r²SCAN": 0.21, "HSE06": -0.06, "DD-PBE0": -0.5, "HISS": -0.37, "HSE06, relaxed": -0.09}, {"member": "cell 5, site 157", "r²SCAN": 0.2, "HSE06": -0.02, "DD-PBE0": -0.44, "HISS": -0.31, "HSE06, relaxed": -0.05}, {"member": "cell 5, site 161", "note": "Its trapped form is shallow in r²SCAN.", "r²SCAN": 0.55, "HSE06": 0.37, "DD-PBE0": -0.02, "HISS": 0.21, "HSE06, relaxed": 0.33}, {"member": "cell 5, site 163", "note": "Its defect led to a lower form of the cell.", "r²SCAN": 0.66, "HSE06": 0.39, "DD-PBE0": -0.06, "HISS": 0.0, "HSE06, relaxed": 0.36}, {"member": "cell 6, site 110", "r²SCAN": 0.85, "HSE06": 0.58, "DD-PBE0": 0.11, "HISS": 0.13, "HSE06, relaxed": 0.53}, {"member": "cell 6, site 119", "r²SCAN": 0.42, "HSE06": 0.18, "DD-PBE0": -0.25, "HISS": -0.1, "HSE06, relaxed": 0.16}, {"member": "cell 6, site 138", "r²SCAN": 0.86, "HSE06": 0.61, "DD-PBE0": 0.2, "HISS": 0.37, "HSE06, relaxed": 0.58}, {"member": "cell 6, site 161", "r²SCAN": 0.95, "HSE06": 0.79, "DD-PBE0": 0.35, "HISS": 0.5, "HSE06, relaxed": 0.75}, {"member": "cell 7, site 159", "r²SCAN": 0.89, "HSE06": 0.73, "DD-PBE0": 0.3, "HISS": 0.42, "HSE06, relaxed": 0.7}, {"member": "cell 7, site 73", "note": "Its trapped form is shallow in r²SCAN.", "r²SCAN": 0.59, "HSE06": 0.36, "DD-PBE0": -0.08, "HISS": 0.04, "HSE06, relaxed": 0.32}, {"member": "cell 7, site 89", "note": "Its trapped form is shallow in r²SCAN.", "r²SCAN": 0.88, "HSE06": 0.66, "DD-PBE0": 0.25, "HISS": 0.43, "HSE06, relaxed": 0.62}, {"member": "cell 7, site 97", "r²SCAN": 0.78, "HSE06": 0.61, "DD-PBE0": 0.16, "HISS": 0.22, "HSE06, relaxed": 0.58}, {"member": "cell 8, site 113", "r²SCAN": 0.56, "HSE06": 0.37, "DD-PBE0": -0.07, "HISS": 0.0, "HSE06, relaxed": 0.34}, {"member": "cell 8, site 122", "r²SCAN": 0.6, "HSE06": 0.44, "DD-PBE0": -0.02, "HISS": 0.02, "HSE06, relaxed": 0.41}, {"member": "cell 8, site 164", "note": "Its defect led to a lower form of the cell.", "r²SCAN": 0.35, "HSE06": 0.13, "DD-PBE0": -0.34, "HISS": -0.34, "HSE06, relaxed": 0.1}, {"member": "cell 8, site 91", "note": "Its trapped form is shallow in r²SCAN.", "r²SCAN": 0.49, "HSE06": 0.32, "DD-PBE0": -0.09, "HISS": 0.06, "HSE06, relaxed": 0.29}], "agreement": {"margin": 0.05, "all methods": {"on_each_member's_sign": {"agree": 18, "disagree": 9, "too_close_to_tell": 5}, "on_each_pair's_order": {"agree": 371, "disagree": 22, "too_close_to_tell": 103}}, "HSE06 against r²SCAN": {"on_each_member's_sign": {"agree": 30, "disagree": 1, "too_close_to_tell": 1}, "on_each_pair's_order": {"agree": 403, "disagree": 0, "too_close_to_tell": 93}, "mean_difference": -0.196, "mean_absolute_difference_as_percent_of_the_mean_size": 28.1, "mean_absolute_difference_in_changes_between_members_as_percent_of_their_mean_size": 20.3}, "DD-PBE0 against r²SCAN": {"on_each_member's_sign": {"agree": 18, "disagree": 9, "too_close_to_tell": 5}, "on_each_pair's_order": {"agree": 399, "disagree": 2, "too_close_to_tell": 95}, "mean_difference": -0.626, "mean_absolute_difference_as_percent_of_the_mean_size": 89.8, "mean_absolute_difference_in_changes_between_members_as_percent_of_their_mean_size": 25.2}, "HISS against r²SCAN": {"on_each_member's_sign": {"agree": 22, "disagree": 4, "too_close_to_tell": 6}, "on_each_pair's_order": {"agree": 383, "disagree": 21, "too_close_to_tell": 92}, "mean_difference": -0.505, "mean_absolute_difference_as_percent_of_the_mean_size": 72.5, "mean_absolute_difference_in_changes_between_members_as_percent_of_their_mean_size": 41.9}, "HSE06, relaxed against r²SCAN": {"on_each_member's_sign": {"agree": 30, "disagree": 1, "too_close_to_tell": 1}, "on_each_pair's_order": {"agree": 405, "disagree": 0, "too_close_to_tell": 91}, "mean_difference": -0.233, "mean_absolute_difference_as_percent_of_the_mean_size": 33.4, "mean_absolute_difference_in_changes_between_members_as_percent_of_their_mean_size": 19.5}}}, {"quantity": "the level (+1/−1) from the conduction edge once each charge has made the most downhill of its lowest few hops, if any, in eV", "methods_and_checks": ["Plane-wave PAW DFT, in periodic amorphous cells of about 72 metal atoms that a learned potential quenched and r²SCAN relaxed. r²SCAN found the structures, and the hybrids are single points there. DD-PBE0 has 1/ε∞ of exact exchange, and HISS is a double range-separated hybrid. \"HSE06, relaxed\" is no single point, but has each structure converged again in HSE06. At each charge DFT relaxed starting structures about the site, and for a full shell that stayed there a learned potential proposed more. The lowest form at the site was taken, which needn't be the lowest in the cell. Where hops were searched, it then settled, step by step, into any lower minimum that it reaches with its electrons kept, either over less than 0.2 eV or, if that minimum is no hop away, by a way no higher than its lowest hop. Values are for the settled form unless they say otherwise. H was searched throughout one sphere, of radius 3.5 Å about an O, so its forms lie at different places. At +1 it's a hydroxyl. At −1 it was searched as H⁻ on metal, and separately as a hydroxyl beside two electrons that metals trap within 4.2 Å of the H, and a level takes the lower of those in each method unless it says otherwise. That second search mostly began by drawing two metals together as the O between them made way. It had no learned potential, hops or settling, so how fast its form arises is unknown, and charge 0 wasn't started from it. A formation energy has the Fermi level at the conduction edge, counts O from ½O₂ and H from ½H₂ at rest, and has Kumagai and Oba's correction for a charge's images. A level (q/q′) is the Fermi level at which those charges tie. Levels are counted from the same method's conduction edge in the perfect cell, with its atoms at rest, so a negative one is in the gap and a positive one in the band. A site that has no such form, as one that traps nothing, has no value. From each method's conduction edge, 29 levels lay on average 0.57 eV higher in r²SCAN than in the RPA with G₀W₀'s edge, and 0.40 higher in HSE06 (19 and 14% of G₀W₀'s gap). DD-PBE0's and HISS's differed from the RPA's by 2 and 5% of it (root mean squares), though their gaps are 17% wider. In a larger sample r²SCAN's offset from the RPA was about 60% greater in Ga₂O₃ than in In-rich films, and HSE06's 35% (from seven and eight levels), so both probably understate a fall in levels with Ga. Shallow forms may ionise in a larger cell, and are commonest in films with little Ga. We found no measured thermodynamic level or formation energy of this defect in an amorphous film, so those and their trends with composition are unchecked. r²SCAN and HSE06 make H a shallow donor in crystalline ZnO, In₂O₃ and β-Ga₂O₃, as H or muonium is observed to be, while DD-PBE0 and HISS put its (+1/−1) level 0.3 eV under β-Ga₂O₃'s conduction edge. In dense amorphous InGaZnO₄ each method makes the lowest H⁺ stabler than the lowest H⁻ up to the conduction edge, in all eight cells, and in HSE06 no neutral atom was stable at any of 58 sites, as measured carriers and muons imply. A hydroxyl beside two trapped electrons, which was searched after that check, is stabler than the cell's lowest H⁺ at the edge in one of them in DD-PBE0 and HISS, and in none in r²SCAN or HSE06. With no bar set, H⁻'s filled level there (at the 50 or so sites where it stood out from the valence band) was on average 27% shallower in HSE06 than a measured state that grows with H but may be OH's, and 3 to 6% deeper in HISS and DD-PBE0. Five of hydrogen's harmonic wavenumbers in crystalline ZnO and In₂O₃ were 5.3% from measured ones in r²SCAN (root mean square, with the stretches' anharmonicity taken out), which just misses our bar of 5%. HSE06's gap of amorphous InGaZnO₄ is 21% under measured ones, and DD-PBE0's and HISS's are 8 to 9% over."], "members": [{"member": "cell 1, site 118", "r²SCAN": 0.75, "HSE06": 0.53, "DD-PBE0": 0.09, "HISS": 0.16, "HSE06, relaxed": 0.49}, {"member": "cell 1, site 132", "r²SCAN": 0.71, "HSE06": 0.51, "DD-PBE0": 0.08, "HISS": 0.22, "HSE06, relaxed": 0.47}, {"member": "cell 1, site 136", "r²SCAN": 0.98, "HSE06": 0.79, "DD-PBE0": 0.35, "HISS": 0.4, "HSE06, relaxed": 0.74}, {"member": "cell 1, site 142", "r²SCAN": 0.52, "HSE06": 0.39, "DD-PBE0": -0.01, "HISS": 0.23, "HSE06, relaxed": 0.35}, {"member": "cell 2, site 124", "r²SCAN": 0.86, "HSE06": 0.68, "DD-PBE0": 0.25, "HISS": 0.4, "HSE06, relaxed": 0.63}, {"member": "cell 2, site 126", "r²SCAN": 0.75, "HSE06": 0.55, "DD-PBE0": 0.12, "HISS": 0.27, "HSE06, relaxed": 0.5}, {"member": "cell 2, site 80", "note": "Its trapped form is shallow in r²SCAN.", "r²SCAN": 0.79, "HSE06": 0.59, "DD-PBE0": 0.16, "HISS": 0.3, "HSE06, relaxed": 0.55}, {"member": "cell 2, site 98", "r²SCAN": 0.95, "HSE06": 0.77, "DD-PBE0": 0.34, "HISS": 0.42, "HSE06, relaxed": 0.71}, {"member": "cell 3, site 106", "r²SCAN": 0.75, "HSE06": 0.58, "DD-PBE0": 0.14, "HISS": 0.22, "HSE06, relaxed": 0.53}, {"member": "cell 3, site 118", "r²SCAN": 0.61, "HSE06": 0.35, "DD-PBE0": -0.09, "HISS": 0.01, "HSE06, relaxed": 0.31}, {"member": "cell 3, site 125", "note": "Its trapped form is shallow in r²SCAN.", "r²SCAN": 0.82, "HSE06": 0.64, "DD-PBE0": 0.22, "HISS": 0.35, "HSE06, relaxed": 0.61}, {"member": "cell 3, site 150", "note": "Its trapped form is shallow in r²SCAN.", "r²SCAN": 1.09, "HSE06": 0.98, "DD-PBE0": 0.6, "HISS": 0.8, "HSE06, relaxed": 0.94}, {"member": "cell 4, site 139", "r²SCAN": 0.48, "HSE06": 0.38, "DD-PBE0": -0.03, "HISS": 0.16, "HSE06, relaxed": 0.35}, {"member": "cell 4, site 81", "r²SCAN": 0.88, "HSE06": 0.68, "DD-PBE0": 0.24, "HISS": 0.39, "HSE06, relaxed": 0.66}, {"member": "cell 4, site 84", "note": "Its trapped form is shallow in r²SCAN.", "r²SCAN": 0.89, "HSE06": 0.64, "DD-PBE0": 0.21, "HISS": 0.35, "HSE06, relaxed": 0.62}, {"member": "cell 4, site 90", "r²SCAN": 0.96, "HSE06": 0.84, "DD-PBE0": 0.43, "HISS": 0.54, "HSE06, relaxed": 0.79}, {"member": "cell 5, site 151", "r²SCAN": 0.21, "HSE06": -0.06, "DD-PBE0": -0.5, "HISS": -0.37, "HSE06, relaxed": -0.09}, {"member": "cell 5, site 157", "r²SCAN": 0.2, "HSE06": -0.02, "DD-PBE0": -0.44, "HISS": -0.31, "HSE06, relaxed": -0.05}, {"member": "cell 5, site 161", "note": "Its trapped form is shallow in r²SCAN.", "r²SCAN": 0.55, "HSE06": 0.37, "DD-PBE0": -0.02, "HISS": 0.21, "HSE06, relaxed": 0.33}, {"member": "cell 5, site 163", "note": "Its defect led to a lower form of the cell.", "r²SCAN": 0.66, "HSE06": 0.39, "DD-PBE0": -0.06, "HISS": 0.0, "HSE06, relaxed": 0.36}, {"member": "cell 6, site 110", "r²SCAN": 0.85, "HSE06": 0.58, "DD-PBE0": 0.11, "HISS": 0.13, "HSE06, relaxed": 0.53}, {"member": "cell 6, site 119", "r²SCAN": 0.42, "HSE06": 0.18, "DD-PBE0": -0.25, "HISS": -0.1, "HSE06, relaxed": 0.16}, {"member": "cell 6, site 138", "r²SCAN": 0.86, "HSE06": 0.61, "DD-PBE0": 0.2, "HISS": 0.37, "HSE06, relaxed": 0.58}, {"member": "cell 6, site 161", "r²SCAN": 0.95, "HSE06": 0.79, "DD-PBE0": 0.35, "HISS": 0.5, "HSE06, relaxed": 0.75}, {"member": "cell 7, site 159", "r²SCAN": 0.89, "HSE06": 0.73, "DD-PBE0": 0.3, "HISS": 0.42, "HSE06, relaxed": 0.7}, {"member": "cell 7, site 73", "note": "Its trapped form is shallow in r²SCAN.", "r²SCAN": 0.59, "HSE06": 0.36, "DD-PBE0": -0.08, "HISS": 0.04, "HSE06, relaxed": 0.32}, {"member": "cell 7, site 89", "note": "Its trapped form is shallow in r²SCAN.", "r²SCAN": 0.88, "HSE06": 0.66, "DD-PBE0": 0.25, "HISS": 0.43, "HSE06, relaxed": 0.62}, {"member": "cell 7, site 97", "r²SCAN": 0.78, "HSE06": 0.61, "DD-PBE0": 0.16, "HISS": 0.22, "HSE06, relaxed": 0.58}, {"member": "cell 8, site 113", "r²SCAN": 0.56, "HSE06": 0.37, "DD-PBE0": -0.07, "HISS": 0.0, "HSE06, relaxed": 0.34}, {"member": "cell 8, site 122", "r²SCAN": 0.6, "HSE06": 0.44, "DD-PBE0": -0.02, "HISS": 0.02, "HSE06, relaxed": 0.41}, {"member": "cell 8, site 164", "note": "Its defect led to a lower form of the cell.", "r²SCAN": 0.35, "HSE06": 0.13, "DD-PBE0": -0.34, "HISS": -0.34, "HSE06, relaxed": 0.1}, {"member": "cell 8, site 91", "note": "Its trapped form is shallow in r²SCAN.", "r²SCAN": 0.49, "HSE06": 0.32, "DD-PBE0": -0.09, "HISS": 0.06, "HSE06, relaxed": 0.29}], "agreement": {"margin": 0.05, "all methods": {"on_each_member's_sign": {"agree": 19, "disagree": 9, "too_close_to_tell": 4}, "on_each_pair's_order": {"agree": 367, "disagree": 22, "too_close_to_tell": 107}}, "HSE06 against r²SCAN": {"on_each_member's_sign": {"agree": 30, "disagree": 1, "too_close_to_tell": 1}, "on_each_pair's_order": {"agree": 400, "disagree": 0, "too_close_to_tell": 96}, "mean_difference": -0.196, "mean_absolute_difference_as_percent_of_the_mean_size": 27.7, "mean_absolute_difference_in_changes_between_members_as_percent_of_their_mean_size": 20.7}, "DD-PBE0 against r²SCAN": {"on_each_member's_sign": {"agree": 19, "disagree": 9, "too_close_to_tell": 4}, "on_each_pair's_order": {"agree": 399, "disagree": 4, "too_close_to_tell": 93}, "mean_difference": -0.626, "mean_absolute_difference_as_percent_of_the_mean_size": 88.5, "mean_absolute_difference_in_changes_between_members_as_percent_of_their_mean_size": 25.9}, "HISS against r²SCAN": {"on_each_member's_sign": {"agree": 23, "disagree": 4, "too_close_to_tell": 5}, "on_each_pair's_order": {"agree": 377, "disagree": 21, "too_close_to_tell": 98}, "mean_difference": -0.504, "mean_absolute_difference_as_percent_of_the_mean_size": 71.3, "mean_absolute_difference_in_changes_between_members_as_percent_of_their_mean_size": 45.1}, "HSE06, relaxed against r²SCAN": {"on_each_member's_sign": {"agree": 30, "disagree": 1, "too_close_to_tell": 1}, "on_each_pair's_order": {"agree": 399, "disagree": 0, "too_close_to_tell": 97}, "mean_difference": -0.233, "mean_absolute_difference_as_percent_of_the_mean_size": 32.9, "mean_absolute_difference_in_changes_between_members_as_percent_of_their_mean_size": 20.2}}}, {"quantity": "the formation energy at charge +1, in eV", "methods_and_checks": ["Plane-wave PAW DFT, in periodic amorphous cells of about 72 metal atoms that a learned potential quenched and r²SCAN relaxed. r²SCAN found the structures, and the hybrids are single points there. DD-PBE0 has 1/ε∞ of exact exchange, and HISS is a double range-separated hybrid. \"HSE06, relaxed\" is no single point, but has each structure converged again in HSE06. At each charge DFT relaxed starting structures about the site, and for a full shell that stayed there a learned potential proposed more. The lowest form at the site was taken, which needn't be the lowest in the cell. Where hops were searched, it then settled, step by step, into any lower minimum that it reaches with its electrons kept, either over less than 0.2 eV or, if that minimum is no hop away, by a way no higher than its lowest hop. Values are for the settled form unless they say otherwise. H was searched throughout one sphere, of radius 3.5 Å about an O, so its forms lie at different places. At +1 it's a hydroxyl. At −1 it was searched as H⁻ on metal, and separately as a hydroxyl beside two electrons that metals trap within 4.2 Å of the H, and a level takes the lower of those in each method unless it says otherwise. That second search mostly began by drawing two metals together as the O between them made way. It had no learned potential, hops or settling, so how fast its form arises is unknown, and charge 0 wasn't started from it. A formation energy has the Fermi level at the conduction edge, counts O from ½O₂ and H from ½H₂ at rest, and has Kumagai and Oba's correction for a charge's images. A level (q/q′) is the Fermi level at which those charges tie. Levels are counted from the same method's conduction edge in the perfect cell, with its atoms at rest, so a negative one is in the gap and a positive one in the band. A site that has no such form, as one that traps nothing, has no value. From each method's conduction edge, 29 levels lay on average 0.57 eV higher in r²SCAN than in the RPA with G₀W₀'s edge, and 0.40 higher in HSE06 (19 and 14% of G₀W₀'s gap). DD-PBE0's and HISS's differed from the RPA's by 2 and 5% of it (root mean squares), though their gaps are 17% wider. In a larger sample r²SCAN's offset from the RPA was about 60% greater in Ga₂O₃ than in In-rich films, and HSE06's 35% (from seven and eight levels), so both probably understate a fall in levels with Ga. Shallow forms may ionise in a larger cell, and are commonest in films with little Ga. We found no measured thermodynamic level or formation energy of this defect in an amorphous film, so those and their trends with composition are unchecked. r²SCAN and HSE06 make H a shallow donor in crystalline ZnO, In₂O₃ and β-Ga₂O₃, as H or muonium is observed to be, while DD-PBE0 and HISS put its (+1/−1) level 0.3 eV under β-Ga₂O₃'s conduction edge. In dense amorphous InGaZnO₄ each method makes the lowest H⁺ stabler than the lowest H⁻ up to the conduction edge, in all eight cells, and in HSE06 no neutral atom was stable at any of 58 sites, as measured carriers and muons imply. A hydroxyl beside two trapped electrons, which was searched after that check, is stabler than the cell's lowest H⁺ at the edge in one of them in DD-PBE0 and HISS, and in none in r²SCAN or HSE06. With no bar set, H⁻'s filled level there (at the 50 or so sites where it stood out from the valence band) was on average 27% shallower in HSE06 than a measured state that grows with H but may be OH's, and 3 to 6% deeper in HISS and DD-PBE0. Five of hydrogen's harmonic wavenumbers in crystalline ZnO and In₂O₃ were 5.3% from measured ones in r²SCAN (root mean square, with the stretches' anharmonicity taken out), which just misses our bar of 5%. HSE06's gap of amorphous InGaZnO₄ is 21% under measured ones, and DD-PBE0's and HISS's are 8 to 9% over."], "members": [{"member": "cell 1, site 118", "note": "Its own metals are Ga2.", "r²SCAN": -0.73, "HSE06": -0.48, "DD-PBE0": -0.01, "HISS": 0.04, "HSE06, relaxed": -0.44}, {"member": "cell 1, site 132", "note": "Its own metals are Ga2Zn.", "r²SCAN": -0.85, "DD-PBE0": -0.24, "HISS": -0.36, "HSE06, relaxed": -0.63}, {"member": "cell 1, site 136", "note": "Its own metals are Ga2.", "r²SCAN": -0.73, "HSE06": -0.48, "DD-PBE0": -0.01, "HISS": 0.04, "HSE06, relaxed": -0.44}, {"member": "cell 1, site 142", "note": "Its own metals are InZn2.", "r²SCAN": -0.55, "HSE06": -0.47, "DD-PBE0": -0.08, "HISS": -0.42, "HSE06, relaxed": -0.42}, {"member": "cell 2, site 124", "note": "Its own metals are In2.", "r²SCAN": -1.25, "HSE06": -1.09, "DD-PBE0": -0.69, "HISS": -0.91, "HSE06, relaxed": -1.03}, {"member": "cell 2, site 126", "note": "Its own metals are In2.", "r²SCAN": -1.25, "HSE06": -1.09, "DD-PBE0": -0.69, "HISS": -0.9, "HSE06, relaxed": -1.03}, {"member": "cell 2, site 80", "note": "Its own metals are In2Ga.", "r²SCAN": -0.92, "DD-PBE0": -0.24, "HISS": -0.37, "HSE06, relaxed": -0.63}, {"member": "cell 2, site 98", "note": "Its own metals are InGa.", "r²SCAN": -1.27, "HSE06": -1.05, "DD-PBE0": -0.62, "HISS": -0.76, "HSE06, relaxed": -1.0}, {"member": "cell 3, site 106", "note": "Its own metals are In2.", "r²SCAN": -0.54, "HSE06": -0.37, "DD-PBE0": 0.04, "HISS": -0.11, "HSE06, relaxed": -0.34}, {"member": "cell 3, site 118", "note": "Its own metals are GaZn.", "r²SCAN": -0.31, "HSE06": -0.12, "DD-PBE0": 0.31, "HISS": 0.19, "HSE06, relaxed": -0.09}, {"member": "cell 3, site 125", "note": "Its own metals are Zn2.", "r²SCAN": -0.64, "HSE06": -0.44, "DD-PBE0": 0.0, "HISS": -0.03, "HSE06, relaxed": -0.43}, {"member": "cell 3, site 150", "note": "Its own metals are In2Zn.", "r²SCAN": -1.0, "HSE06": -0.87, "DD-PBE0": -0.47, "HSE06, relaxed": -0.83}, {"member": "cell 4, site 139", "note": "Its own metals are GaZn2.", "r²SCAN": -0.46, "HSE06": -0.3, "DD-PBE0": 0.13, "HISS": 0.01, "HSE06, relaxed": -0.26}, {"member": "cell 4, site 81", "note": "Its own metals are InGaZn.", "r²SCAN": -0.33, "HSE06": -0.1, "DD-PBE0": 0.35, "HISS": 0.29, "HSE06, relaxed": -0.06}, {"member": "cell 4, site 84", "note": "Its own metals are InGa.", "r²SCAN": -0.68, "HSE06": -0.47, "DD-PBE0": -0.03, "HISS": -0.12, "HSE06, relaxed": -0.45}, {"member": "cell 4, site 90", "note": "Its own metals are Zn3.", "r²SCAN": -0.87, "HSE06": -0.68, "DD-PBE0": -0.24, "HISS": -0.29, "HSE06, relaxed": -0.63}, {"member": "cell 5, site 151", "note": "Its own metals are GaZn.", "r²SCAN": -0.39, "HSE06": -0.12, "DD-PBE0": 0.33, "HISS": 0.25, "HSE06, relaxed": -0.09}, {"member": "cell 5, site 157", "note": "Its own metals are In2Zn.", "r²SCAN": -0.35, "HSE06": -0.19, "DD-PBE0": 0.22, "HISS": 0.03, "HSE06, relaxed": -0.15}, {"member": "cell 5, site 161", "note": "Its own metals are Ga2.", "r²SCAN": -0.72, "HSE06": -0.52, "DD-PBE0": -0.12, "HISS": -0.29, "HSE06, relaxed": -0.48}, {"member": "cell 5, site 163", "note": "Its own metals are Ga2. Its defect led to a lower form of the cell.", "r²SCAN": -0.65, "HSE06": -0.41, "DD-PBE0": 0.05, "HISS": 0.04, "HSE06, relaxed": -0.38}, {"member": "cell 6, site 110", "note": "Its own metals are GaZn.", "r²SCAN": -0.56, "HSE06": -0.25, "DD-PBE0": 0.21, "HISS": 0.22, "HSE06, relaxed": -0.2}, {"member": "cell 6, site 119", "note": "Its own metals are InGa.", "r²SCAN": -0.54, "HSE06": -0.31, "DD-PBE0": 0.14, "HISS": 0.08, "HSE06, relaxed": -0.28}, {"member": "cell 6, site 138", "note": "Its own metals are Ga2.", "r²SCAN": -0.92, "HSE06": -0.71, "DD-PBE0": -0.28, "HISS": -0.38, "HSE06, relaxed": -0.69}, {"member": "cell 6, site 161", "note": "Its own metals are GaZn.", "r²SCAN": -0.73, "HSE06": -0.55, "DD-PBE0": -0.12, "HISS": -0.22, "HSE06, relaxed": -0.52}, {"member": "cell 7, site 159", "note": "Its own metals are Ga2.", "r²SCAN": -0.88, "HSE06": -0.7, "DD-PBE0": -0.27, "HISS": -0.35, "HSE06, relaxed": -0.68}, {"member": "cell 7, site 73", "note": "Its own metals are InGa.", "r²SCAN": -0.52, "HSE06": -0.32, "DD-PBE0": 0.12, "HISS": 0.04, "HSE06, relaxed": -0.29}, {"member": "cell 7, site 89", "note": "Its own metals are In2Zn.", "r²SCAN": -0.74, "HSE06": -0.55, "DD-PBE0": -0.13, "HISS": -0.23, "HSE06, relaxed": -0.51}, {"member": "cell 7, site 97", "note": "Its own metals are InGaZn.", "r²SCAN": -0.39, "HSE06": -0.21, "DD-PBE0": 0.23, "HISS": 0.18, "HSE06, relaxed": -0.2}, {"member": "cell 8, site 113", "note": "Its own metals are GaZn.", "r²SCAN": -0.88, "HSE06": -0.75, "DD-PBE0": -0.32, "HISS": -0.38, "HSE06, relaxed": -0.73}, {"member": "cell 8, site 122", "note": "Its own metals are Ga2.", "r²SCAN": -0.65, "HSE06": -0.47, "DD-PBE0": -0.04, "HISS": -0.13, "HSE06, relaxed": -0.44}, {"member": "cell 8, site 164", "note": "Its own metals are InGaZn. Its defect led to a lower form of the cell.", "r²SCAN": -0.57, "HSE06": -0.3, "DD-PBE0": 0.16, "HISS": 0.14, "HSE06, relaxed": -0.26}, {"member": "cell 8, site 91", "note": "Its own metals are InGa.", "r²SCAN": -0.83, "HSE06": -0.64, "DD-PBE0": -0.2, "HISS": -0.3, "HSE06, relaxed": -0.61}]}, {"quantity": "the formation energy at charge −1, in eV", "methods_and_checks": ["Plane-wave PAW DFT, in periodic amorphous cells of about 72 metal atoms that a learned potential quenched and r²SCAN relaxed. r²SCAN found the structures, and the hybrids are single points there. DD-PBE0 has 1/ε∞ of exact exchange, and HISS is a double range-separated hybrid. \"HSE06, relaxed\" is no single point, but has each structure converged again in HSE06. At each charge DFT relaxed starting structures about the site, and for a full shell that stayed there a learned potential proposed more. The lowest form at the site was taken, which needn't be the lowest in the cell. Where hops were searched, it then settled, step by step, into any lower minimum that it reaches with its electrons kept, either over less than 0.2 eV or, if that minimum is no hop away, by a way no higher than its lowest hop. Values are for the settled form unless they say otherwise. H was searched throughout one sphere, of radius 3.5 Å about an O, so its forms lie at different places. At +1 it's a hydroxyl. At −1 it was searched as H⁻ on metal, and separately as a hydroxyl beside two electrons that metals trap within 4.2 Å of the H, and a level takes the lower of those in each method unless it says otherwise. That second search mostly began by drawing two metals together as the O between them made way. It had no learned potential, hops or settling, so how fast its form arises is unknown, and charge 0 wasn't started from it. A formation energy has the Fermi level at the conduction edge, counts O from ½O₂ and H from ½H₂ at rest, and has Kumagai and Oba's correction for a charge's images. A level (q/q′) is the Fermi level at which those charges tie. Levels are counted from the same method's conduction edge in the perfect cell, with its atoms at rest, so a negative one is in the gap and a positive one in the band. A site that has no such form, as one that traps nothing, has no value. From each method's conduction edge, 29 levels lay on average 0.57 eV higher in r²SCAN than in the RPA with G₀W₀'s edge, and 0.40 higher in HSE06 (19 and 14% of G₀W₀'s gap). DD-PBE0's and HISS's differed from the RPA's by 2 and 5% of it (root mean squares), though their gaps are 17% wider. In a larger sample r²SCAN's offset from the RPA was about 60% greater in Ga₂O₃ than in In-rich films, and HSE06's 35% (from seven and eight levels), so both probably understate a fall in levels with Ga. Shallow forms may ionise in a larger cell, and are commonest in films with little Ga. We found no measured thermodynamic level or formation energy of this defect in an amorphous film, so those and their trends with composition are unchecked. r²SCAN and HSE06 make H a shallow donor in crystalline ZnO, In₂O₃ and β-Ga₂O₃, as H or muonium is observed to be, while DD-PBE0 and HISS put its (+1/−1) level 0.3 eV under β-Ga₂O₃'s conduction edge. In dense amorphous InGaZnO₄ each method makes the lowest H⁺ stabler than the lowest H⁻ up to the conduction edge, in all eight cells, and in HSE06 no neutral atom was stable at any of 58 sites, as measured carriers and muons imply. A hydroxyl beside two trapped electrons, which was searched after that check, is stabler than the cell's lowest H⁺ at the edge in one of them in DD-PBE0 and HISS, and in none in r²SCAN or HSE06. With no bar set, H⁻'s filled level there (at the 50 or so sites where it stood out from the valence band) was on average 27% shallower in HSE06 than a measured state that grows with H but may be OH's, and 3 to 6% deeper in HISS and DD-PBE0. Five of hydrogen's harmonic wavenumbers in crystalline ZnO and In₂O₃ were 5.3% from measured ones in r²SCAN (root mean square, with the stretches' anharmonicity taken out), which just misses our bar of 5%. HSE06's gap of amorphous InGaZnO₄ is 21% under measured ones, and DD-PBE0's and HISS's are 8 to 9% over."], "members": [{"member": "cell 1, site 118", "r²SCAN": 0.76, "HSE06": 0.59, "DD-PBE0": 0.17, "HISS": 0.36, "HSE06, relaxed": 0.55}, {"member": "cell 1, site 132", "r²SCAN": 0.57, "HSE06": 0.35, "DD-PBE0": -0.08, "HISS": 0.09, "HSE06, relaxed": 0.32}, {"member": "cell 1, site 136", "r²SCAN": 1.23, "HSE06": 1.1, "DD-PBE0": 0.7, "HISS": 0.96, "HSE06, relaxed": 1.05}, {"member": "cell 1, site 142", "r²SCAN": 0.48, "HSE06": 0.31, "DD-PBE0": -0.1, "HISS": 0.04, "HSE06, relaxed": 0.27}, {"member": "cell 2, site 124", "r²SCAN": 0.47, "HSE06": 0.26, "DD-PBE0": -0.19, "HISS": -0.1, "HSE06, relaxed": 0.23}, {"member": "cell 2, site 126", "r²SCAN": 0.25, "HSE06": 0.01, "DD-PBE0": -0.46, "HISS": -0.37, "HSE06, relaxed": -0.03}, {"member": "cell 2, site 80", "note": "Its trapped form is shallow in r²SCAN.", "HSE06": 0.51, "DD-PBE0": 0.09, "HISS": 0.22, "HSE06, relaxed": 0.46}, {"member": "cell 2, site 98", "r²SCAN": 0.64, "HSE06": 0.5, "DD-PBE0": 0.05, "HISS": 0.08, "HSE06, relaxed": 0.43}, {"member": "cell 3, site 106", "r²SCAN": 0.96, "HSE06": 0.78, "DD-PBE0": 0.38, "HISS": 0.43, "HSE06, relaxed": 0.72}, {"member": "cell 3, site 118", "r²SCAN": 0.72, "HSE06": 0.45, "DD-PBE0": 0.02, "HISS": 0.18, "HSE06, relaxed": 0.41}, {"member": "cell 3, site 125", "note": "Its trapped form is shallow in r²SCAN.", "r²SCAN": 1.0, "HSE06": 0.83, "DD-PBE0": 0.45, "HISS": 0.66, "HSE06, relaxed": 0.79}, {"member": "cell 3, site 150", "note": "Its trapped form is shallow in r²SCAN.", "r²SCAN": 1.18, "HSE06": 1.09, "DD-PBE0": 0.68, "HISS": 0.71, "HSE06, relaxed": 1.04}, {"member": "cell 4, site 139", "r²SCAN": 0.51, "HSE06": 0.45, "DD-PBE0": 0.07, "HISS": 0.33, "HSE06, relaxed": 0.44}, {"member": "cell 4, site 81", "r²SCAN": 0.96, "HSE06": 0.75, "DD-PBE0": 0.29, "HISS": 0.4, "HSE06, relaxed": 0.74}, {"member": "cell 4, site 84", "note": "Its trapped form is shallow in r²SCAN.", "r²SCAN": 1.1, "HSE06": 0.82, "DD-PBE0": 0.39, "HISS": 0.58, "HSE06, relaxed": 0.79}, {"member": "cell 4, site 90", "r²SCAN": 1.06, "HSE06": 0.99, "DD-PBE0": 0.63, "HISS": 0.8, "HSE06, relaxed": 0.96}, {"member": "cell 5, site 151", "r²SCAN": 0.03, "HSE06": -0.24, "HISS": -0.49, "HSE06, relaxed": -0.27}, {"member": "cell 5, site 157", "r²SCAN": 0.05, "HSE06": -0.22, "DD-PBE0": -0.66, "HISS": -0.58, "HSE06, relaxed": -0.25}, {"member": "cell 5, site 161", "note": "Its trapped form is shallow in r²SCAN.", "r²SCAN": 0.39, "HSE06": 0.21, "DD-PBE0": -0.16, "HISS": 0.13, "HSE06, relaxed": 0.18}, {"member": "cell 5, site 163", "note": "Its defect led to a lower form of the cell.", "r²SCAN": 0.68, "HSE06": 0.37, "DD-PBE0": -0.07, "HISS": 0.04, "HSE06, relaxed": 0.34}, {"member": "cell 6, site 110", "r²SCAN": 1.13, "HSE06": 0.9, "DD-PBE0": 0.43, "HISS": 0.47, "HSE06, relaxed": 0.87}, {"member": "cell 6, site 119", "r²SCAN": 0.29, "HSE06": 0.06, "DD-PBE0": -0.37, "HISS": -0.12, "HSE06, relaxed": 0.03}, {"member": "cell 6, site 138", "r²SCAN": 0.8, "HSE06": 0.51, "DD-PBE0": 0.12, "HISS": 0.35, "HSE06, relaxed": 0.48}, {"member": "cell 6, site 161", "r²SCAN": 1.17, "HSE06": 1.02, "DD-PBE0": 0.58, "HISS": 0.78, "HSE06, relaxed": 0.98}, {"member": "cell 7, site 159", "r²SCAN": 0.9, "HSE06": 0.76, "DD-PBE0": 0.33, "HISS": 0.49, "HSE06, relaxed": 0.71}, {"member": "cell 7, site 73", "note": "Its trapped form is shallow in r²SCAN.", "HSE06": 0.4, "DD-PBE0": -0.04, "HISS": 0.13, "HSE06, relaxed": 0.35}, {"member": "cell 7, site 89", "note": "Its trapped form is shallow in r²SCAN.", "r²SCAN": 1.03, "HSE06": 0.78, "DD-PBE0": 0.36, "HISS": 0.63, "HSE06, relaxed": 0.72}, {"member": "cell 7, site 97", "r²SCAN": 1.18, "HSE06": 1.0, "DD-PBE0": 0.55, "HISS": 0.61, "HSE06, relaxed": 0.96}, {"member": "cell 8, site 113", "r²SCAN": 0.24, "HSE06": -0.01, "DD-PBE0": -0.46, "HISS": -0.38, "HSE06, relaxed": -0.06}, {"member": "cell 8, site 122", "r²SCAN": 0.54, "HSE06": 0.4, "DD-PBE0": -0.08, "HISS": -0.09, "HSE06, relaxed": 0.37}, {"member": "cell 8, site 164", "note": "Its defect led to a lower form of the cell.", "r²SCAN": 0.14, "HSE06": -0.04, "DD-PBE0": -0.52, "HISS": -0.55, "HSE06, relaxed": -0.07}, {"member": "cell 8, site 91", "note": "Its trapped form is shallow in r²SCAN.", "r²SCAN": 0.15, "HSE06": 0.01, "DD-PBE0": -0.38, "HISS": -0.18, "HSE06, relaxed": -0.04}]}, {"quantity": "the level (+1/−1) from the conduction edge with H⁻ alone at −1, in eV", "methods_and_checks": ["Plane-wave PAW DFT, in periodic amorphous cells of about 72 metal atoms that a learned potential quenched and r²SCAN relaxed. r²SCAN found the structures, and the hybrids are single points there. DD-PBE0 has 1/ε∞ of exact exchange, and HISS is a double range-separated hybrid. \"HSE06, relaxed\" is no single point, but has each structure converged again in HSE06. At each charge DFT relaxed starting structures about the site, and for a full shell that stayed there a learned potential proposed more. The lowest form at the site was taken, which needn't be the lowest in the cell. Where hops were searched, it then settled, step by step, into any lower minimum that it reaches with its electrons kept, either over less than 0.2 eV or, if that minimum is no hop away, by a way no higher than its lowest hop. Values are for the settled form unless they say otherwise. H was searched throughout one sphere, of radius 3.5 Å about an O, so its forms lie at different places. At +1 it's a hydroxyl. At −1 it was searched as H⁻ on metal, and separately as a hydroxyl beside two electrons that metals trap within 4.2 Å of the H, and a level takes the lower of those in each method unless it says otherwise. That second search mostly began by drawing two metals together as the O between them made way. It had no learned potential, hops or settling, so how fast its form arises is unknown, and charge 0 wasn't started from it. A formation energy has the Fermi level at the conduction edge, counts O from ½O₂ and H from ½H₂ at rest, and has Kumagai and Oba's correction for a charge's images. A level (q/q′) is the Fermi level at which those charges tie. Levels are counted from the same method's conduction edge in the perfect cell, with its atoms at rest, so a negative one is in the gap and a positive one in the band. A site that has no such form, as one that traps nothing, has no value. From each method's conduction edge, 29 levels lay on average 0.57 eV higher in r²SCAN than in the RPA with G₀W₀'s edge, and 0.40 higher in HSE06 (19 and 14% of G₀W₀'s gap). DD-PBE0's and HISS's differed from the RPA's by 2 and 5% of it (root mean squares), though their gaps are 17% wider. In a larger sample r²SCAN's offset from the RPA was about 60% greater in Ga₂O₃ than in In-rich films, and HSE06's 35% (from seven and eight levels), so both probably understate a fall in levels with Ga. Shallow forms may ionise in a larger cell, and are commonest in films with little Ga. We found no measured thermodynamic level or formation energy of this defect in an amorphous film, so those and their trends with composition are unchecked. r²SCAN and HSE06 make H a shallow donor in crystalline ZnO, In₂O₃ and β-Ga₂O₃, as H or muonium is observed to be, while DD-PBE0 and HISS put its (+1/−1) level 0.3 eV under β-Ga₂O₃'s conduction edge. In dense amorphous InGaZnO₄ each method makes the lowest H⁺ stabler than the lowest H⁻ up to the conduction edge, in all eight cells, and in HSE06 no neutral atom was stable at any of 58 sites, as measured carriers and muons imply. A hydroxyl beside two trapped electrons, which was searched after that check, is stabler than the cell's lowest H⁺ at the edge in one of them in DD-PBE0 and HISS, and in none in r²SCAN or HSE06. With no bar set, H⁻'s filled level there (at the 50 or so sites where it stood out from the valence band) was on average 27% shallower in HSE06 than a measured state that grows with H but may be OH's, and 3 to 6% deeper in HISS and DD-PBE0. Five of hydrogen's harmonic wavenumbers in crystalline ZnO and In₂O₃ were 5.3% from measured ones in r²SCAN (root mean square, with the stretches' anharmonicity taken out), which just misses our bar of 5%. HSE06's gap of amorphous InGaZnO₄ is 21% under measured ones, and DD-PBE0's and HISS's are 8 to 9% over."], "members": [{"member": "cell 1, site 118", "r²SCAN": 0.94, "HSE06": 0.74, "DD-PBE0": 0.28, "HISS": 0.29, "HSE06, relaxed": 0.7}, {"member": "cell 1, site 132", "r²SCAN": 1.01, "HSE06": 0.81, "DD-PBE0": 0.35, "HISS": 0.41, "HSE06, relaxed": 0.77}, {"member": "cell 1, site 136", "r²SCAN": 1.11, "HSE06": 0.95, "DD-PBE0": 0.5, "HISS": 0.58, "HSE06, relaxed": 0.9}, {"member": "cell 1, site 142", "r²SCAN": 0.58, "HSE06": 0.46, "DD-PBE0": 0.03, "HISS": 0.23, "HSE06, relaxed": 0.42}, {"member": "cell 2, site 124", "r²SCAN": 0.98, "HSE06": 0.86, "DD-PBE0": 0.44, "HISS": 0.64, "HSE06, relaxed": 0.81}, {"member": "cell 2, site 126", "r²SCAN": 0.98, "HSE06": 0.86, "DD-PBE0": 0.44, "HISS": 0.64, "HSE06, relaxed": 0.81}, {"member": "cell 2, site 80", "r²SCAN": 0.98, "HSE06": 0.77, "DD-PBE0": 0.31, "HISS": 0.37, "HSE06, relaxed": 0.73}, {"member": "cell 2, site 98", "r²SCAN": 1.13, "HSE06": 0.96, "DD-PBE0": 0.52, "HISS": 0.61, "HSE06, relaxed": 0.92}, {"member": "cell 3, site 106", "r²SCAN": 0.91, "HSE06": 0.69, "DD-PBE0": 0.24, "HISS": 0.27, "HSE06, relaxed": 0.65}, {"member": "cell 3, site 118", "HSE06": 0.83, "DD-PBE0": 0.4, "HISS": 0.53, "HSE06, relaxed": 0.79}, {"member": "cell 3, site 125", "r²SCAN": 0.94, "HSE06": 0.74, "DD-PBE0": 0.29, "HISS": 0.35, "HSE06, relaxed": 0.72}, {"member": "cell 3, site 150", "r²SCAN": 1.21, "HSE06": 1.02, "DD-PBE0": 0.57, "HISS": 0.69, "HSE06, relaxed": 0.98}, {"member": "cell 4, site 139", "r²SCAN": 0.63, "HSE06": 0.48, "DD-PBE0": 0.04, "HISS": 0.16, "HSE06, relaxed": 0.45}, {"member": "cell 4, site 81", "r²SCAN": 0.64, "HSE06": 0.42, "DD-PBE0": -0.03, "HISS": 0.05, "HSE06, relaxed": 0.4}, {"member": "cell 4, site 84", "r²SCAN": 0.91, "HSE06": 0.73, "DD-PBE0": 0.29, "HISS": 0.39, "HSE06, relaxed": 0.71}, {"member": "cell 4, site 90", "r²SCAN": 1.1, "HSE06": 0.94, "DD-PBE0": 0.49, "HISS": 0.54, "HSE06, relaxed": 0.89}, {"member": "cell 5, site 151", "r²SCAN": 0.23, "HSE06": 0.03, "DD-PBE0": -0.43, "HISS": -0.37, "HSE06, relaxed": -0.01}, {"member": "cell 5, site 157", "r²SCAN": 0.36, "HSE06": 0.2, "DD-PBE0": -0.23, "HISS": -0.13, "HSE06, relaxed": 0.16}, {"member": "cell 5, site 161", "r²SCAN": 0.92, "HSE06": 0.74, "DD-PBE0": 0.32, "HISS": 0.49, "HSE06, relaxed": 0.71}, {"member": "cell 5, site 163", "note": "Its defect led to a lower form of the cell.", "r²SCAN": 0.77, "HSE06": 0.58, "DD-PBE0": 0.13, "HISS": 0.21, "HSE06, relaxed": 0.55}, {"member": "cell 6, site 110", "r²SCAN": 0.85, "HSE06": 0.58, "DD-PBE0": 0.11, "HISS": 0.13, "HSE06, relaxed": 0.53}, {"member": "cell 6, site 119", "r²SCAN": 0.77, "HSE06": 0.58, "DD-PBE0": 0.13, "HISS": 0.24, "HSE06, relaxed": 0.55}, {"member": "cell 6, site 138", "r²SCAN": 1.17, "HSE06": 1.04, "DD-PBE0": 0.61, "HISS": 0.77, "HSE06, relaxed": 1.01}, {"member": "cell 6, site 161", "r²SCAN": 0.95, "HSE06": 0.79, "DD-PBE0": 0.35, "HISS": 0.5, "HSE06, relaxed": 0.75}, {"member": "cell 7, site 159", "r²SCAN": 0.89, "HSE06": 0.75, "DD-PBE0": 0.31, "HISS": 0.43, "HSE06, relaxed": 0.72}, {"member": "cell 7, site 73", "r²SCAN": 0.77, "HSE06": 0.56, "DD-PBE0": 0.11, "HISS": 0.21, "HSE06, relaxed": 0.52}, {"member": "cell 7, site 89", "r²SCAN": 1.0, "HSE06": 0.84, "DD-PBE0": 0.4, "HISS": 0.52, "HSE06, relaxed": 0.81}, {"member": "cell 7, site 97", "r²SCAN": 0.8, "HSE06": 0.63, "DD-PBE0": 0.18, "HISS": 0.25, "HSE06, relaxed": 0.61}, {"member": "cell 8, site 113", "r²SCAN": 0.95, "HSE06": 0.81, "DD-PBE0": 0.37, "HISS": 0.45, "HSE06, relaxed": 0.78}, {"member": "cell 8, site 122", "r²SCAN": 0.6, "HSE06": 0.44, "DD-PBE0": -0.02, "HISS": 0.02, "HSE06, relaxed": 0.41}, {"member": "cell 8, site 164", "note": "Its defect led to a lower form of the cell.", "r²SCAN": 0.35, "HSE06": 0.13, "DD-PBE0": -0.34, "HISS": -0.34, "HSE06, relaxed": 0.1}, {"member": "cell 8, site 91", "r²SCAN": 0.72, "HSE06": 0.54, "DD-PBE0": 0.1, "HISS": 0.2, "HSE06, relaxed": 0.52}]}, {"quantity": "the formation energy at charge −1 with H⁻ alone, in eV", "methods_and_checks": ["Plane-wave PAW DFT, in periodic amorphous cells of about 72 metal atoms that a learned potential quenched and r²SCAN relaxed. r²SCAN found the structures, and the hybrids are single points there. DD-PBE0 has 1/ε∞ of exact exchange, and HISS is a double range-separated hybrid. \"HSE06, relaxed\" is no single point, but has each structure converged again in HSE06. At each charge DFT relaxed starting structures about the site, and for a full shell that stayed there a learned potential proposed more. The lowest form at the site was taken, which needn't be the lowest in the cell. Where hops were searched, it then settled, step by step, into any lower minimum that it reaches with its electrons kept, either over less than 0.2 eV or, if that minimum is no hop away, by a way no higher than its lowest hop. Values are for the settled form unless they say otherwise. H was searched throughout one sphere, of radius 3.5 Å about an O, so its forms lie at different places. At +1 it's a hydroxyl. At −1 it was searched as H⁻ on metal, and separately as a hydroxyl beside two electrons that metals trap within 4.2 Å of the H, and a level takes the lower of those in each method unless it says otherwise. That second search mostly began by drawing two metals together as the O between them made way. It had no learned potential, hops or settling, so how fast its form arises is unknown, and charge 0 wasn't started from it. A formation energy has the Fermi level at the conduction edge, counts O from ½O₂ and H from ½H₂ at rest, and has Kumagai and Oba's correction for a charge's images. A level (q/q′) is the Fermi level at which those charges tie. Levels are counted from the same method's conduction edge in the perfect cell, with its atoms at rest, so a negative one is in the gap and a positive one in the band. A site that has no such form, as one that traps nothing, has no value. From each method's conduction edge, 29 levels lay on average 0.57 eV higher in r²SCAN than in the RPA with G₀W₀'s edge, and 0.40 higher in HSE06 (19 and 14% of G₀W₀'s gap). DD-PBE0's and HISS's differed from the RPA's by 2 and 5% of it (root mean squares), though their gaps are 17% wider. In a larger sample r²SCAN's offset from the RPA was about 60% greater in Ga₂O₃ than in In-rich films, and HSE06's 35% (from seven and eight levels), so both probably understate a fall in levels with Ga. Shallow forms may ionise in a larger cell, and are commonest in films with little Ga. We found no measured thermodynamic level or formation energy of this defect in an amorphous film, so those and their trends with composition are unchecked. r²SCAN and HSE06 make H a shallow donor in crystalline ZnO, In₂O₃ and β-Ga₂O₃, as H or muonium is observed to be, while DD-PBE0 and HISS put its (+1/−1) level 0.3 eV under β-Ga₂O₃'s conduction edge. In dense amorphous InGaZnO₄ each method makes the lowest H⁺ stabler than the lowest H⁻ up to the conduction edge, in all eight cells, and in HSE06 no neutral atom was stable at any of 58 sites, as measured carriers and muons imply. A hydroxyl beside two trapped electrons, which was searched after that check, is stabler than the cell's lowest H⁺ at the edge in one of them in DD-PBE0 and HISS, and in none in r²SCAN or HSE06. With no bar set, H⁻'s filled level there (at the 50 or so sites where it stood out from the valence band) was on average 27% shallower in HSE06 than a measured state that grows with H but may be OH's, and 3 to 6% deeper in HISS and DD-PBE0. Five of hydrogen's harmonic wavenumbers in crystalline ZnO and In₂O₃ were 5.3% from measured ones in r²SCAN (root mean square, with the stretches' anharmonicity taken out), which just misses our bar of 5%. HSE06's gap of amorphous InGaZnO₄ is 21% under measured ones, and DD-PBE0's and HISS's are 8 to 9% over."], "members": [{"member": "cell 1, site 118", "note": "Its own metals are GaZn.", "r²SCAN": 1.16, "HSE06": 1.0, "DD-PBE0": 0.55, "HISS": 0.63}, {"member": "cell 1, site 132", "note": "Its own metals are In2Ga.", "r²SCAN": 1.16, "HSE06": 0.95, "DD-PBE0": 0.46, "HISS": 0.46, "HSE06, relaxed": 0.92}, {"member": "cell 1, site 136", "note": "Its own metals are GaZn.", "r²SCAN": 1.48, "HSE06": 1.42, "DD-PBE0": 1.0, "HISS": 1.2, "HSE06, relaxed": 1.37}, {"member": "cell 1, site 142", "note": "Its own metals are Ga.", "r²SCAN": 0.6, "HSE06": 0.45, "DD-PBE0": -0.02, "HISS": 0.04, "HSE06, relaxed": 0.41}, {"member": "cell 2, site 124", "note": "Its own metals are In.", "r²SCAN": 0.7, "HSE06": 0.63, "DD-PBE0": 0.19, "HISS": 0.38, "HSE06, relaxed": 0.59}, {"member": "cell 2, site 126", "note": "Its own metals are In.", "r²SCAN": 0.7, "HSE06": 0.63, "DD-PBE0": 0.19, "HISS": 0.38, "HSE06, relaxed": 0.59}, {"member": "cell 2, site 80", "note": "Its own metals are GaZn.", "r²SCAN": 1.04, "HSE06": 0.87, "DD-PBE0": 0.39, "HISS": 0.37, "HSE06, relaxed": 0.83}, {"member": "cell 2, site 98", "note": "Its own metals are InZn.", "r²SCAN": 0.98, "HSE06": 0.88, "DD-PBE0": 0.42, "HISS": 0.46, "HSE06, relaxed": 0.84}, {"member": "cell 3, site 106", "note": "Its own metals are InZn.", "r²SCAN": 1.27, "HSE06": 1.01, "DD-PBE0": 0.51, "HISS": 0.43}, {"member": "cell 3, site 118", "note": "Its own metals are InZn.", "r²SCAN": 1.63, "HSE06": 1.54, "DD-PBE0": 1.1, "HISS": 1.26, "HSE06, relaxed": 1.49}, {"member": "cell 3, site 125", "note": "Its own metals are GaZn.", "r²SCAN": 1.23, "HSE06": 1.04, "DD-PBE0": 0.58, "HISS": 0.66, "HSE06, relaxed": 1.01}, {"member": "cell 3, site 150", "note": "Its own metals are InZn.", "r²SCAN": 1.41, "HSE06": 1.17, "DD-PBE0": 0.68, "HISS": 0.71, "HSE06, relaxed": 1.13}, {"member": "cell 4, site 139", "note": "Its own metals are GaZn.", "r²SCAN": 0.79, "DD-PBE0": 0.21, "HISS": 0.33, "HSE06, relaxed": 0.64}, {"member": "cell 4, site 81", "note": "Its own metals are In.", "r²SCAN": 0.96, "HSE06": 0.75, "DD-PBE0": 0.29, "HISS": 0.4, "HSE06, relaxed": 0.74}, {"member": "cell 4, site 84", "note": "Its own metals are Ga.", "r²SCAN": 1.14, "HSE06": 1.0, "DD-PBE0": 0.55, "HSE06, relaxed": 0.98}, {"member": "cell 4, site 90", "note": "Its own metals are GaZn.", "r²SCAN": 1.33, "HSE06": 1.19, "DD-PBE0": 0.74, "HISS": 0.8, "HSE06, relaxed": 1.16}, {"member": "cell 5, site 151", "note": "Its own metals are InGa.", "r²SCAN": 0.08, "HSE06": -0.07, "DD-PBE0": -0.53, "HISS": -0.48, "HSE06, relaxed": -0.11}, {"member": "cell 5, site 157", "note": "Its own metals are Ga.", "r²SCAN": 0.37, "HSE06": 0.21, "DD-PBE0": -0.25, "HISS": -0.22, "HSE06, relaxed": 0.18}, {"member": "cell 5, site 161", "note": "Its own metals are Ga.", "r²SCAN": 1.12, "DD-PBE0": 0.52, "HISS": 0.69, "HSE06, relaxed": 0.94}, {"member": "cell 5, site 163", "note": "Its own metals are GaZn. Its defect led to a lower form of the cell.", "r²SCAN": 0.89, "HSE06": 0.75, "DD-PBE0": 0.31, "HISS": 0.46, "HSE06, relaxed": 0.72}, {"member": "cell 6, site 110", "note": "Its own metals are In.", "r²SCAN": 1.13, "HSE06": 0.9, "DD-PBE0": 0.43, "HISS": 0.47, "HSE06, relaxed": 0.87}, {"member": "cell 6, site 119", "note": "Its own metals are Ga2.", "r²SCAN": 1.01, "HSE06": 0.85, "DD-PBE0": 0.4, "HISS": 0.55, "HSE06, relaxed": 0.81}, {"member": "cell 6, site 138", "note": "Its own metals are InGa.", "r²SCAN": 1.42, "HSE06": 1.37, "DD-PBE0": 0.95, "HISS": 1.16, "HSE06, relaxed": 1.33}, {"member": "cell 6, site 161", "note": "Its own metals are Ga.", "r²SCAN": 1.17, "HSE06": 1.02, "DD-PBE0": 0.58, "HISS": 0.78, "HSE06, relaxed": 0.98}, {"member": "cell 7, site 159", "note": "Its own metals are GaZn.", "r²SCAN": 0.9, "HSE06": 0.79, "DD-PBE0": 0.35, "HISS": 0.5, "HSE06, relaxed": 0.75}, {"member": "cell 7, site 73", "note": "Its own metals are InGa.", "r²SCAN": 1.02, "HSE06": 0.8, "DD-PBE0": 0.34, "HISS": 0.46, "HSE06, relaxed": 0.75}, {"member": "cell 7, site 89", "note": "Its own metals are GaZn.", "r²SCAN": 1.25, "HSE06": 1.13, "DD-PBE0": 0.68, "HISS": 0.8, "HSE06, relaxed": 1.1}, {"member": "cell 7, site 97", "note": "Its own metals are GaZn.", "r²SCAN": 1.22, "HSE06": 1.05, "DD-PBE0": 0.59, "HSE06, relaxed": 1.02}, {"member": "cell 8, site 113", "note": "Its own metals are GaZn.", "r²SCAN": 1.02, "HSE06": 0.88, "DD-PBE0": 0.43, "HISS": 0.52, "HSE06, relaxed": 0.84}, {"member": "cell 8, site 122", "note": "Its own metals are Ga.", "r²SCAN": 0.54, "HSE06": 0.4, "DD-PBE0": -0.08, "HISS": -0.09, "HSE06, relaxed": 0.37}, {"member": "cell 8, site 164", "note": "Its own metals are Zn2. Its defect led to a lower form of the cell.", "r²SCAN": 0.14, "HSE06": -0.04, "DD-PBE0": -0.52, "HISS": -0.55, "HSE06, relaxed": -0.07}, {"member": "cell 8, site 91", "note": "Its own metals are Ga.", "r²SCAN": 0.61, "HSE06": 0.45, "DD-PBE0": 0.0, "HISS": 0.11, "HSE06, relaxed": 0.42}]}, {"quantity": "the energy at charge −1 of the hydroxyl beside trapped electrons, over H⁻'s, in eV", "methods_and_checks": ["Plane-wave PAW DFT, in periodic amorphous cells of about 72 metal atoms that a learned potential quenched and r²SCAN relaxed. r²SCAN found the structures, and the hybrids are single points there. DD-PBE0 has 1/ε∞ of exact exchange, and HISS is a double range-separated hybrid. \"HSE06, relaxed\" is no single point, but has each structure converged again in HSE06. At each charge DFT relaxed starting structures about the site, and for a full shell that stayed there a learned potential proposed more. The lowest form at the site was taken, which needn't be the lowest in the cell. Where hops were searched, it then settled, step by step, into any lower minimum that it reaches with its electrons kept, either over less than 0.2 eV or, if that minimum is no hop away, by a way no higher than its lowest hop. Values are for the settled form unless they say otherwise. H was searched throughout one sphere, of radius 3.5 Å about an O, so its forms lie at different places. At +1 it's a hydroxyl. At −1 it was searched as H⁻ on metal, and separately as a hydroxyl beside two electrons that metals trap within 4.2 Å of the H, and a level takes the lower of those in each method unless it says otherwise. That second search mostly began by drawing two metals together as the O between them made way. It had no learned potential, hops or settling, so how fast its form arises is unknown, and charge 0 wasn't started from it. A formation energy has the Fermi level at the conduction edge, counts O from ½O₂ and H from ½H₂ at rest, and has Kumagai and Oba's correction for a charge's images. A level (q/q′) is the Fermi level at which those charges tie. Levels are counted from the same method's conduction edge in the perfect cell, with its atoms at rest, so a negative one is in the gap and a positive one in the band. A site that has no such form, as one that traps nothing, has no value. From each method's conduction edge, 29 levels lay on average 0.57 eV higher in r²SCAN than in the RPA with G₀W₀'s edge, and 0.40 higher in HSE06 (19 and 14% of G₀W₀'s gap). DD-PBE0's and HISS's differed from the RPA's by 2 and 5% of it (root mean squares), though their gaps are 17% wider. In a larger sample r²SCAN's offset from the RPA was about 60% greater in Ga₂O₃ than in In-rich films, and HSE06's 35% (from seven and eight levels), so both probably understate a fall in levels with Ga. Shallow forms may ionise in a larger cell, and are commonest in films with little Ga. We found no measured thermodynamic level or formation energy of this defect in an amorphous film, so those and their trends with composition are unchecked. r²SCAN and HSE06 make H a shallow donor in crystalline ZnO, In₂O₃ and β-Ga₂O₃, as H or muonium is observed to be, while DD-PBE0 and HISS put its (+1/−1) level 0.3 eV under β-Ga₂O₃'s conduction edge. In dense amorphous InGaZnO₄ each method makes the lowest H⁺ stabler than the lowest H⁻ up to the conduction edge, in all eight cells, and in HSE06 no neutral atom was stable at any of 58 sites, as measured carriers and muons imply. A hydroxyl beside two trapped electrons, which was searched after that check, is stabler than the cell's lowest H⁺ at the edge in one of them in DD-PBE0 and HISS, and in none in r²SCAN or HSE06. With no bar set, H⁻'s filled level there (at the 50 or so sites where it stood out from the valence band) was on average 27% shallower in HSE06 than a measured state that grows with H but may be OH's, and 3 to 6% deeper in HISS and DD-PBE0. Five of hydrogen's harmonic wavenumbers in crystalline ZnO and In₂O₃ were 5.3% from measured ones in r²SCAN (root mean square, with the stretches' anharmonicity taken out), which just misses our bar of 5%. HSE06's gap of amorphous InGaZnO₄ is 21% under measured ones, and DD-PBE0's and HISS's are 8 to 9% over."], "members": [{"member": "cell 1, site 118", "r²SCAN": -0.39, "HSE06": -0.41, "DD-PBE0": -0.38, "HISS": -0.27, "HSE06, relaxed": -0.42}, {"member": "cell 1, site 132", "r²SCAN": -0.59, "HSE06": -0.59, "DD-PBE0": -0.54, "HISS": -0.38, "HSE06, relaxed": -0.6}, {"member": "cell 1, site 136", "r²SCAN": -0.26, "HSE06": -0.32, "DD-PBE0": -0.29, "HISS": -0.23, "HSE06, relaxed": -0.32}, {"member": "cell 1, site 142", "r²SCAN": -0.11, "HSE06": -0.14, "DD-PBE0": -0.08, "HISS": 0.12, "HSE06, relaxed": -0.14}, {"member": "cell 2, site 124", "r²SCAN": -0.24, "HSE06": -0.37, "DD-PBE0": -0.38, "HISS": -0.48, "HSE06, relaxed": -0.36}, {"member": "cell 2, site 126", "r²SCAN": -0.45, "HSE06": -0.62, "DD-PBE0": -0.65, "HISS": -0.76, "HSE06, relaxed": -0.62}, {"member": "cell 2, site 80", "note": "Its trapped form is shallow in r²SCAN.", "r²SCAN": -0.37, "HSE06": -0.36, "DD-PBE0": -0.3, "HISS": -0.15, "HSE06, relaxed": -0.36}, {"member": "cell 2, site 98", "r²SCAN": -0.35, "HSE06": -0.39, "DD-PBE0": -0.37, "HISS": -0.37, "HSE06, relaxed": -0.41}, {"member": "cell 3, site 106", "r²SCAN": -0.31, "HSE06": -0.23, "DD-PBE0": -0.13, "HISS": 0.22, "HSE06, relaxed": -0.24}, {"member": "cell 3, site 118", "r²SCAN": -0.91, "HSE06": -1.09, "DD-PBE0": -1.09, "HISS": -1.08, "HSE06, relaxed": -1.08}, {"member": "cell 3, site 125", "note": "Its trapped form is shallow in r²SCAN.", "r²SCAN": -0.23, "HSE06": -0.21, "DD-PBE0": -0.13, "HISS": 0.13, "HSE06, relaxed": -0.22}, {"member": "cell 3, site 150", "note": "Its trapped form is shallow in r²SCAN.", "r²SCAN": -0.23, "HSE06": -0.07, "DD-PBE0": 0.06, "HISS": 0.38, "HSE06, relaxed": -0.1}, {"member": "cell 4, site 139", "r²SCAN": -0.28, "HSE06": -0.22, "DD-PBE0": -0.14, "HISS": 0.14, "HSE06, relaxed": -0.21}, {"member": "cell 4, site 81", "note": "Its trapped form is shallow in r²SCAN.", "r²SCAN": 0.21, "HSE06": 0.13, "DD-PBE0": 0.19, "HISS": 0.38, "HSE06, relaxed": 0.11}, {"member": "cell 4, site 84", "note": "Its trapped form is shallow in r²SCAN.", "r²SCAN": -0.04, "HSE06": -0.18, "DD-PBE0": -0.16, "HISS": -0.09, "HSE06, relaxed": -0.18}, {"member": "cell 4, site 90", "r²SCAN": -0.28, "HSE06": -0.2, "DD-PBE0": -0.11, "HISS": 0.2, "HSE06, relaxed": -0.2}, {"member": "cell 5, site 151", "r²SCAN": -0.05, "HSE06": -0.18, "DD-PBE0": -0.14, "HISS": -0.01, "HSE06, relaxed": -0.16}, {"member": "cell 5, site 157", "r²SCAN": -0.32, "HSE06": -0.44, "DD-PBE0": -0.42, "HISS": -0.36, "HSE06, relaxed": -0.43}, {"member": "cell 5, site 161", "note": "Its trapped form is shallow in r²SCAN.", "r²SCAN": -0.73, "HSE06": -0.76, "DD-PBE0": -0.69, "HISS": -0.56, "HSE06, relaxed": -0.77}, {"member": "cell 5, site 163", "note": "Its defect led to a lower form of the cell.", "r²SCAN": -0.21, "HSE06": -0.38, "DD-PBE0": -0.38, "HISS": -0.42, "HSE06, relaxed": -0.38}, {"member": "cell 6, site 110", "r²SCAN": 0.31, "HSE06": 0.26, "DD-PBE0": 0.27, "HISS": 0.3, "HSE06, relaxed": 0.26}, {"member": "cell 6, site 119", "r²SCAN": -0.72, "HSE06": -0.79, "DD-PBE0": -0.77, "HSE06, relaxed": -0.78}, {"member": "cell 6, site 138", "r²SCAN": -0.63, "HSE06": -0.86, "DD-PBE0": -0.83, "HISS": -0.81, "HSE06, relaxed": -0.85}, {"member": "cell 6, site 161", "note": "Its trapped form is shallow in r²SCAN.", "r²SCAN": 0.2, "HSE06": 0.14, "DD-PBE0": 0.21, "HISS": 0.37, "HSE06, relaxed": 0.14}, {"member": "cell 7, site 159", "r²SCAN": 0.08, "HSE06": -0.03, "DD-PBE0": -0.02, "HISS": -0.01, "HSE06, relaxed": -0.04}, {"member": "cell 7, site 73", "note": "Its trapped form is shallow in r²SCAN.", "r²SCAN": -0.35, "HSE06": -0.4, "DD-PBE0": -0.38, "HISS": -0.33, "HSE06, relaxed": -0.4}, {"member": "cell 7, site 89", "note": "Its trapped form is shallow in r²SCAN.", "r²SCAN": -0.23, "HSE06": -0.36, "DD-PBE0": -0.32, "HISS": -0.18, "HSE06, relaxed": -0.38}, {"member": "cell 7, site 97", "r²SCAN": -0.04, "HSE06": -0.05, "DD-PBE0": -0.04, "HISS": -0.06, "HSE06, relaxed": -0.06}, {"member": "cell 8, site 113", "r²SCAN": -0.78, "HSE06": -0.89, "DD-PBE0": -0.89, "HISS": -0.9, "HSE06, relaxed": -0.9}, {"member": "cell 8, site 122", "note": "Its trapped form is shallow in r²SCAN.", "r²SCAN": 0.08, "HSE06": 0.01, "DD-PBE0": 0.1, "HISS": 0.38, "HSE06, relaxed": 0.0}, {"member": "cell 8, site 164", "note": "Its defect led to a lower form of the cell.", "r²SCAN": 0.13, "HSE06": 0.14, "DD-PBE0": 0.2, "HISS": 0.45, "HSE06, relaxed": 0.14}, {"member": "cell 8, site 91", "note": "Its trapped form is shallow in r²SCAN.", "r²SCAN": -0.46, "HSE06": -0.45, "DD-PBE0": -0.38, "HISS": -0.28, "HSE06, relaxed": -0.46}]}, {"quantity": "the barrier of the lowest hop found at charge −1 (H moves among the metals), in eV", "methods_and_checks": ["Plane-wave PAW DFT, in periodic amorphous cells of about 72 metal atoms that a learned potential quenched and r²SCAN relaxed. r²SCAN found the structures, and the hybrids are single points there. DD-PBE0 has 1/ε∞ of exact exchange, and HISS is a double range-separated hybrid. \"HSE06, relaxed\" is no single point, but has each structure converged again in HSE06. At each charge DFT relaxed starting structures about the site, and for a full shell that stayed there a learned potential proposed more. The lowest form at the site was taken, which needn't be the lowest in the cell. Where hops were searched, it then settled, step by step, into any lower minimum that it reaches with its electrons kept, either over less than 0.2 eV or, if that minimum is no hop away, by a way no higher than its lowest hop. Values are for the settled form unless they say otherwise. H was searched throughout one sphere, of radius 3.5 Å about an O, so its forms lie at different places. At +1 it's a hydroxyl. At −1 it was searched as H⁻ on metal, and separately as a hydroxyl beside two electrons that metals trap within 4.2 Å of the H, and a level takes the lower of those in each method unless it says otherwise. That second search mostly began by drawing two metals together as the O between them made way. It had no learned potential, hops or settling, so how fast its form arises is unknown, and charge 0 wasn't started from it. A hop moves an O or H by over 1.5 Å to another site, or changes what an H is bonded to. It keeps any trapped electrons at every minimum and saddle on its way, and in r²SCAN has a barrier back of at least 0.15 eV. Its barrier is r²SCAN's highest saddle over the start, with no zero-point energy or correction for images. Where it has several, those within 0.1 eV of that one were tested too, and some lower ones, as where its prefactor is large. Its rate adds the waiting time over any of them that lengthens the wait by a quarter or more in some method. An untested one may still be the slowest. A rate is along that one way, and counts no time in any minimum but the start. A hop's end may fall further. A single hop may be undone, so these aren't the activation energies of diffusion. A hop is a site's lowest of its sort in r²SCAN, even where the defect would sooner ionise. A site has no value where none of that sort was converged, and may have none where its search suggests a lower one, so those that have one needn't be typical. Nor has it one in a method in which the hop is shallow, with a filled level at its start or a counted saddle over the conduction edge or within 0.3 eV of it. Against the RPA at the same structures, 36 barriers of defects with H were on average 12% lower in r²SCAN, and 7 to 8% in HSE06 and DD-PBE0, while HISS's scattered by 12%. For 24 of bare vacancies, the root mean square difference was 5% in HSE06 and DD-PBE0, 10% in r²SCAN and 14% in HISS. Converged again in cells eight times as large, in r²SCAN at the lower cutoff, 61 barriers moved by 0.10 eV (root mean square; 12% of their mean), and most where the defect rearranges the film widely. Nine more had saddles whose filled level lay over r²SCAN's conduction edge or within 0.3 eV of it, and at least four of those ionised. Even with their electrons kept at the defect, the nine fell by 25% on average (17% in HSE06 at those structures), and two by over 75%. We found no measurement of single hops in a film, or of H⁻'s, so only H⁺'s long-range diffusion was tested. For H⁺ in crystalline In₂O₃, HSE06's diffusivity at 450 °C was 6 times the measured one, within our bar of 30 times, but its activation energy was 44% (0.21 eV) too high, which misses our bar of 25%. In amorphous InGaZnO₄, HSE06's diffusivity (a geometric mean of eight cells) was off from four measured ones by a factor of 12 (from the logarithms' root mean square), within the bar of 30, being about 12 times too low at 100 °C and 19 times too high at 400. Its activation energy was 54% (0.44 eV) over the slope through those four, which misses the bar of 25%, and the other methods' were 46 to 68% over. The search was widened after the first comparison, in which HSE06 had a factor of 14 and 61%. The four are from one study, by way of a later paper's figure, of films rich in H whose ratio we took to be 1:1:1, and don't lie on one line: deuterium's slope up to 200 °C is 0.89 eV, and H's from 300 °C is 1.29. In crystalline ZnO, where we set no bar as measured slopes disagree, HSE06's diffusivity at 300 °C was about 85 times two measured ones, which traps may lower. Models of films' anneals and transistors' drift that were built on like calculations have missed their tests against measurements."], "members": [{"member": "cell 1, site 118", "note": "Its own metals are GaZn.", "r²SCAN": 1.18, "HSE06": 1.21, "DD-PBE0": 1.23, "HISS": 1.35, "HSE06, relaxed": 1.21}, {"member": "cell 1, site 132", "note": "Its own metals are In2Ga.", "r²SCAN": 0.34, "HSE06": 0.39, "DD-PBE0": 0.42, "HISS": 0.51, "HSE06, relaxed": 0.38}, {"member": "cell 1, site 136", "note": "Its own metals are GaZn.", "r²SCAN": 0.4, "HSE06": 0.43, "DD-PBE0": 0.43, "HISS": 0.38, "HSE06, relaxed": 0.44}, {"member": "cell 1, site 142", "note": "Its own metals are Ga.", "r²SCAN": 1.11, "HSE06": 1.09, "DD-PBE0": 1.1, "HISS": 1.19, "HSE06, relaxed": 1.09}, {"member": "cell 2, site 124", "note": "Its own metals are In.", "r²SCAN": 0.69, "HSE06": 0.68, "DD-PBE0": 0.71, "HISS": 0.75}, {"member": "cell 2, site 126", "note": "Its own metals are In.", "r²SCAN": 0.69, "HSE06": 0.68, "DD-PBE0": 0.71, "HISS": 0.75}, {"member": "cell 2, site 80", "note": "Its own metals are GaZn.", "r²SCAN": 0.72, "HSE06": 0.75, "DD-PBE0": 0.76, "HISS": 0.78, "HSE06, relaxed": 0.74}, {"member": "cell 2, site 98", "note": "Its own metals are InZn.", "r²SCAN": 0.88, "HSE06": 0.88, "DD-PBE0": 0.9, "HISS": 1.02, "HSE06, relaxed": 0.87}, {"member": "cell 3, site 106", "note": "Its own metals are InZn.", "r²SCAN": 1.32, "HSE06": 1.47, "DD-PBE0": 1.55, "HISS": 1.84, "HSE06, relaxed": 1.47}, {"member": "cell 3, site 118", "note": "Its own metals are InZn.", "r²SCAN": 0.32, "HSE06": 0.22, "DD-PBE0": 0.21, "HISS": 0.22, "HSE06, relaxed": 0.24}, {"member": "cell 3, site 125", "note": "Its own metals are GaZn.", "r²SCAN": 0.76, "HSE06": 0.77, "DD-PBE0": 0.78, "HISS": 0.76, "HSE06, relaxed": 0.77}, {"member": "cell 3, site 150", "note": "Its own metals are InZn.", "r²SCAN": 0.25, "HSE06": 0.28, "DD-PBE0": 0.3, "HISS": 0.34, "HSE06, relaxed": 0.28}, {"member": "cell 4, site 81", "note": "Its own metals are In.", "r²SCAN": 0.84, "HSE06": 0.78, "DD-PBE0": 0.78, "HISS": 0.72, "HSE06, relaxed": 0.77}, {"member": "cell 4, site 84", "note": "Its own metals are Ga.", "r²SCAN": 1.0, "HSE06": 1.09, "DD-PBE0": 1.12, "HISS": 1.24, "HSE06, relaxed": 1.09}, {"member": "cell 4, site 90", "note": "Its own metals are GaZn.", "r²SCAN": 0.58, "HSE06": 0.57, "DD-PBE0": 0.58, "HISS": 0.65, "HSE06, relaxed": 0.56}, {"member": "cell 5, site 157", "note": "Its own metals are Ga.", "r²SCAN": 1.81, "HSE06": 1.88, "DD-PBE0": 1.9, "HISS": 2.05, "HSE06, relaxed": 1.88}, {"member": "cell 5, site 161", "note": "Its own metals are Ga.", "r²SCAN": 0.94, "HSE06": 0.92, "DD-PBE0": 0.91, "HISS": 0.87, "HSE06, relaxed": 0.92}, {"member": "cell 5, site 163", "note": "Its own metals are GaZn. Its defect led to a lower form of the cell.", "r²SCAN": 0.57, "HSE06": 0.57, "DD-PBE0": 0.58, "HISS": 0.63, "HSE06, relaxed": 0.57}, {"member": "cell 6, site 110", "note": "Its own metals are In. In r²SCAN it would probably ionise first.", "r²SCAN": 0.68, "HSE06": 0.82, "DD-PBE0": 0.89, "HISS": 1.09, "HSE06, relaxed": 0.82}, {"member": "cell 6, site 119", "note": "Its own metals are Ga2.", "r²SCAN": 0.74, "HSE06": 0.79, "DD-PBE0": 0.8, "HISS": 0.84, "HSE06, relaxed": 0.79}, {"member": "cell 6, site 138", "note": "Its own metals are InGa.", "r²SCAN": 0.43, "HSE06": 0.37, "DD-PBE0": 0.36, "HISS": 0.34, "HSE06, relaxed": 0.38}, {"member": "cell 6, site 161", "note": "Its own metals are Ga.", "r²SCAN": 0.73, "HSE06": 0.75, "DD-PBE0": 0.74, "HISS": 0.66, "HSE06, relaxed": 0.75}, {"member": "cell 7, site 159", "note": "Its own metals are GaZn.", "r²SCAN": 1.37, "HSE06": 1.38, "DD-PBE0": 1.4, "HISS": 1.44, "HSE06, relaxed": 1.39}, {"member": "cell 7, site 73", "note": "Its own metals are InGa.", "r²SCAN": 0.53, "HSE06": 0.52, "DD-PBE0": 0.52, "HISS": 0.51, "HSE06, relaxed": 0.52}, {"member": "cell 7, site 89", "note": "Its own metals are GaZn.", "r²SCAN": 0.8, "HSE06": 0.74, "DD-PBE0": 0.75, "HISS": 0.74}, {"member": "cell 8, site 113", "note": "Its own metals are GaZn.", "r²SCAN": 0.36, "HSE06": 0.39, "DD-PBE0": 0.4, "HISS": 0.45, "HSE06, relaxed": 0.4}, {"member": "cell 8, site 122", "note": "Its own metals are Ga.", "r²SCAN": 1.55, "HSE06": 1.62, "DD-PBE0": 1.71, "HISS": 2.02, "HSE06, relaxed": 1.62}, {"member": "cell 8, site 164", "note": "Its own metals are Zn2. Its defect led to a lower form of the cell. In r²SCAN it would probably ionise first.", "r²SCAN": 1.53, "HSE06": 1.56, "DD-PBE0": 1.58, "HISS": 1.7, "HSE06, relaxed": 1.55}, {"member": "cell 8, site 91", "note": "Its own metals are Ga.", "r²SCAN": 1.16, "HSE06": 1.15, "DD-PBE0": 1.14, "HISS": 1.08, "HSE06, relaxed": 1.15}]}, {"quantity": "the barrier of the lowest hop found at charge +1 (the proton moves to another O), in eV", "methods_and_checks": ["Plane-wave PAW DFT, in periodic amorphous cells of about 72 metal atoms that a learned potential quenched and r²SCAN relaxed. r²SCAN found the structures, and the hybrids are single points there. DD-PBE0 has 1/ε∞ of exact exchange, and HISS is a double range-separated hybrid. \"HSE06, relaxed\" is no single point, but has each structure converged again in HSE06. At each charge DFT relaxed starting structures about the site, and for a full shell that stayed there a learned potential proposed more. The lowest form at the site was taken, which needn't be the lowest in the cell. Where hops were searched, it then settled, step by step, into any lower minimum that it reaches with its electrons kept, either over less than 0.2 eV or, if that minimum is no hop away, by a way no higher than its lowest hop. Values are for the settled form unless they say otherwise. H was searched throughout one sphere, of radius 3.5 Å about an O, so its forms lie at different places. At +1 it's a hydroxyl. At −1 it was searched as H⁻ on metal, and separately as a hydroxyl beside two electrons that metals trap within 4.2 Å of the H, and a level takes the lower of those in each method unless it says otherwise. That second search mostly began by drawing two metals together as the O between them made way. It had no learned potential, hops or settling, so how fast its form arises is unknown, and charge 0 wasn't started from it. A hop moves an O or H by over 1.5 Å to another site, or changes what an H is bonded to. It keeps any trapped electrons at every minimum and saddle on its way, and in r²SCAN has a barrier back of at least 0.15 eV. Its barrier is r²SCAN's highest saddle over the start, with no zero-point energy or correction for images. Where it has several, those within 0.1 eV of that one were tested too, and some lower ones, as where its prefactor is large. Its rate adds the waiting time over any of them that lengthens the wait by a quarter or more in some method. An untested one may still be the slowest. A rate is along that one way, and counts no time in any minimum but the start. A hop's end may fall further. A single hop may be undone, so these aren't the activation energies of diffusion. A hop is a site's lowest of its sort in r²SCAN, even where the defect would sooner ionise. A site has no value where none of that sort was converged, and may have none where its search suggests a lower one, so those that have one needn't be typical. Nor has it one in a method in which the hop is shallow, with a filled level at its start or a counted saddle over the conduction edge or within 0.3 eV of it. Against the RPA at the same structures, 36 barriers of defects with H were on average 12% lower in r²SCAN, and 7 to 8% in HSE06 and DD-PBE0, while HISS's scattered by 12%. For 24 of bare vacancies, the root mean square difference was 5% in HSE06 and DD-PBE0, 10% in r²SCAN and 14% in HISS. Converged again in cells eight times as large, in r²SCAN at the lower cutoff, 61 barriers moved by 0.10 eV (root mean square; 12% of their mean), and most where the defect rearranges the film widely. Nine more had saddles whose filled level lay over r²SCAN's conduction edge or within 0.3 eV of it, and at least four of those ionised. Even with their electrons kept at the defect, the nine fell by 25% on average (17% in HSE06 at those structures), and two by over 75%. We found no measurement of single hops in a film, or of H⁻'s, so only H⁺'s long-range diffusion was tested. For H⁺ in crystalline In₂O₃, HSE06's diffusivity at 450 °C was 6 times the measured one, within our bar of 30 times, but its activation energy was 44% (0.21 eV) too high, which misses our bar of 25%. In amorphous InGaZnO₄, HSE06's diffusivity (a geometric mean of eight cells) was off from four measured ones by a factor of 12 (from the logarithms' root mean square), within the bar of 30, being about 12 times too low at 100 °C and 19 times too high at 400. Its activation energy was 54% (0.44 eV) over the slope through those four, which misses the bar of 25%, and the other methods' were 46 to 68% over. The search was widened after the first comparison, in which HSE06 had a factor of 14 and 61%. The four are from one study, by way of a later paper's figure, of films rich in H whose ratio we took to be 1:1:1, and don't lie on one line: deuterium's slope up to 200 °C is 0.89 eV, and H's from 300 °C is 1.29. In crystalline ZnO, where we set no bar as measured slopes disagree, HSE06's diffusivity at 300 °C was about 85 times two measured ones, which traps may lower. Models of films' anneals and transistors' drift that were built on like calculations have missed their tests against measurements."], "members": [{"member": "cell 1, site 132", "note": "Its own metals are Ga2Zn.", "r²SCAN": 0.71, "HSE06": 0.74, "DD-PBE0": 0.76, "HISS": 0.82, "HSE06, relaxed": 0.73}, {"member": "cell 1, site 136", "note": "Its own metals are Ga2.", "r²SCAN": 0.83, "HSE06": 0.77, "DD-PBE0": 0.75, "HISS": 0.66, "HSE06, relaxed": 0.77}, {"member": "cell 1, site 142", "note": "Its own metals are InZn2.", "r²SCAN": 0.62, "HSE06": 0.74, "DD-PBE0": 0.78, "HSE06, relaxed": 0.73}, {"member": "cell 2, site 124", "note": "Its own metals are In2.", "r²SCAN": 1.06, "HSE06": 1.12, "DD-PBE0": 1.16, "HISS": 1.32, "HSE06, relaxed": 1.1}, {"member": "cell 2, site 126", "note": "Its own metals are In2. This hop was found by the search from another site of its cell, which reached the same start.", "r²SCAN": 1.06, "HSE06": 1.12, "DD-PBE0": 1.16, "HISS": 1.32, "HSE06, relaxed": 1.1}, {"member": "cell 2, site 80", "note": "Its own metals are In2Ga.", "r²SCAN": 0.88, "HSE06": 0.88, "DD-PBE0": 0.9, "HSE06, relaxed": 0.88}, {"member": "cell 2, site 98", "note": "Its own metals are InGa.", "r²SCAN": 0.93, "HSE06": 0.81, "DD-PBE0": 0.8, "HISS": 0.8, "HSE06, relaxed": 0.81}, {"member": "cell 3, site 106", "note": "Its own metals are In2.", "r²SCAN": 0.7, "HSE06": 0.8, "DD-PBE0": 0.85, "HISS": 1.02, "HSE06, relaxed": 0.8}, {"member": "cell 3, site 118", "note": "Its own metals are GaZn.", "r²SCAN": 0.49, "HSE06": 0.58, "DD-PBE0": 0.61, "HISS": 0.72, "HSE06, relaxed": 0.58}, {"member": "cell 3, site 125", "note": "Its own metals are Zn2.", "HSE06, relaxed": 0.69}, {"member": "cell 3, site 150", "note": "Its own metals are In2Zn.", "r²SCAN": 0.5, "HSE06": 0.52, "DD-PBE0": 0.54, "HISS": 0.63, "HSE06, relaxed": 0.52}, {"member": "cell 4, site 139", "note": "Its own metals are GaZn2.", "r²SCAN": 0.33, "HSE06": 0.32, "DD-PBE0": 0.3, "HISS": 0.22, "HSE06, relaxed": 0.33}, {"member": "cell 4, site 81", "note": "Its own metals are InGaZn.", "r²SCAN": 0.39, "HSE06": 0.34, "DD-PBE0": 0.34, "HISS": 0.3, "HSE06, relaxed": 0.34}, {"member": "cell 4, site 84", "note": "Its own metals are InGa.", "r²SCAN": 0.8, "HSE06": 0.78, "DD-PBE0": 0.78, "HISS": 0.75, "HSE06, relaxed": 0.78}, {"member": "cell 4, site 90", "note": "Its own metals are Zn3.", "r²SCAN": 0.99, "HSE06": 1.03, "DD-PBE0": 1.06, "HISS": 1.11, "HSE06, relaxed": 1.03}, {"member": "cell 5, site 151", "note": "Its own metals are GaZn.", "r²SCAN": 0.26, "HSE06": 0.31, "DD-PBE0": 0.33, "HISS": 0.42, "HSE06, relaxed": 0.31}, {"member": "cell 5, site 157", "note": "Its own metals are In2Zn.", "r²SCAN": 0.72, "HSE06": 0.74, "DD-PBE0": 0.73, "HISS": 0.72, "HSE06, relaxed": 0.74}, {"member": "cell 5, site 161", "note": "Its own metals are Ga2.", "r²SCAN": 0.8, "HSE06": 0.87, "DD-PBE0": 0.93, "HISS": 1.08, "HSE06, relaxed": 0.87}, {"member": "cell 5, site 163", "note": "Its own metals are Ga2. Its defect led to a lower form of the cell.", "r²SCAN": 0.81, "HSE06": 0.85, "DD-PBE0": 0.86, "HISS": 0.91, "HSE06, relaxed": 0.85}, {"member": "cell 6, site 110", "note": "Its own metals are GaZn.", "r²SCAN": 0.98, "HSE06": 0.98, "DD-PBE0": 0.99, "HISS": 1.04, "HSE06, relaxed": 0.99}, {"member": "cell 6, site 119", "note": "Its own metals are InGa.", "r²SCAN": 0.47, "HSE06": 0.35, "DD-PBE0": 0.32, "HISS": 0.28, "HSE06, relaxed": 0.35}, {"member": "cell 6, site 138", "note": "Its own metals are Ga2.", "r²SCAN": 0.87, "HSE06": 0.86, "DD-PBE0": 0.85, "HISS": 0.87, "HSE06, relaxed": 0.85}, {"member": "cell 6, site 161", "note": "Its own metals are GaZn.", "r²SCAN": 0.52, "HSE06": 0.58, "DD-PBE0": 0.59, "HISS": 0.61, "HSE06, relaxed": 0.58}, {"member": "cell 7, site 159", "note": "Its own metals are Ga2.", "r²SCAN": 1.16, "HSE06": 1.2, "DD-PBE0": 1.22, "HISS": 1.26, "HSE06, relaxed": 1.2}, {"member": "cell 7, site 73", "note": "Its own metals are InGa.", "r²SCAN": 0.87, "HSE06": 0.84, "DD-PBE0": 0.85, "HISS": 0.85, "HSE06, relaxed": 0.84}, {"member": "cell 7, site 89", "note": "Its own metals are In2Zn.", "r²SCAN": 0.81, "HSE06": 0.79, "DD-PBE0": 0.78, "HISS": 0.78, "HSE06, relaxed": 0.79}, {"member": "cell 8, site 113", "note": "Its own metals are GaZn.", "r²SCAN": 0.69, "HSE06": 0.83, "DD-PBE0": 0.88, "HISS": 1.0, "HSE06, relaxed": 0.84}, {"member": "cell 8, site 122", "note": "Its own metals are Ga2.", "r²SCAN": 0.7, "HSE06": 0.77, "DD-PBE0": 0.81, "HISS": 0.94, "HSE06, relaxed": 0.77}, {"member": "cell 8, site 164", "note": "Its own metals are InGaZn. Its defect led to a lower form of the cell.", "r²SCAN": 0.26, "HSE06": 0.32, "DD-PBE0": 0.36, "HISS": 0.44, "HSE06, relaxed": 0.33}, {"member": "cell 8, site 91", "note": "Its own metals are InGa.", "r²SCAN": 0.96, "HSE06": 0.96, "DD-PBE0": 0.98, "HISS": 1.03}]}, {"quantity": "the barrier of the lowest hop found at charge −1 (from H on metal to a hydroxyl), in eV", "methods_and_checks": ["Plane-wave PAW DFT, in periodic amorphous cells of about 72 metal atoms that a learned potential quenched and r²SCAN relaxed. r²SCAN found the structures, and the hybrids are single points there. DD-PBE0 has 1/ε∞ of exact exchange, and HISS is a double range-separated hybrid. \"HSE06, relaxed\" is no single point, but has each structure converged again in HSE06. At each charge DFT relaxed starting structures about the site, and for a full shell that stayed there a learned potential proposed more. The lowest form at the site was taken, which needn't be the lowest in the cell. Where hops were searched, it then settled, step by step, into any lower minimum that it reaches with its electrons kept, either over less than 0.2 eV or, if that minimum is no hop away, by a way no higher than its lowest hop. Values are for the settled form unless they say otherwise. H was searched throughout one sphere, of radius 3.5 Å about an O, so its forms lie at different places. At +1 it's a hydroxyl. At −1 it was searched as H⁻ on metal, and separately as a hydroxyl beside two electrons that metals trap within 4.2 Å of the H, and a level takes the lower of those in each method unless it says otherwise. That second search mostly began by drawing two metals together as the O between them made way. It had no learned potential, hops or settling, so how fast its form arises is unknown, and charge 0 wasn't started from it. A hop moves an O or H by over 1.5 Å to another site, or changes what an H is bonded to. It keeps any trapped electrons at every minimum and saddle on its way, and in r²SCAN has a barrier back of at least 0.15 eV. Its barrier is r²SCAN's highest saddle over the start, with no zero-point energy or correction for images. Where it has several, those within 0.1 eV of that one were tested too, and some lower ones, as where its prefactor is large. Its rate adds the waiting time over any of them that lengthens the wait by a quarter or more in some method. An untested one may still be the slowest. A rate is along that one way, and counts no time in any minimum but the start. A hop's end may fall further. A single hop may be undone, so these aren't the activation energies of diffusion. A hop is a site's lowest of its sort in r²SCAN, even where the defect would sooner ionise. A site has no value where none of that sort was converged, and may have none where its search suggests a lower one, so those that have one needn't be typical. Nor has it one in a method in which the hop is shallow, with a filled level at its start or a counted saddle over the conduction edge or within 0.3 eV of it. Against the RPA at the same structures, 36 barriers of defects with H were on average 12% lower in r²SCAN, and 7 to 8% in HSE06 and DD-PBE0, while HISS's scattered by 12%. For 24 of bare vacancies, the root mean square difference was 5% in HSE06 and DD-PBE0, 10% in r²SCAN and 14% in HISS. Converged again in cells eight times as large, in r²SCAN at the lower cutoff, 61 barriers moved by 0.10 eV (root mean square; 12% of their mean), and most where the defect rearranges the film widely. Nine more had saddles whose filled level lay over r²SCAN's conduction edge or within 0.3 eV of it, and at least four of those ionised. Even with their electrons kept at the defect, the nine fell by 25% on average (17% in HSE06 at those structures), and two by over 75%. We found no measurement of single hops in a film, or of H⁻'s, so only H⁺'s long-range diffusion was tested. For H⁺ in crystalline In₂O₃, HSE06's diffusivity at 450 °C was 6 times the measured one, within our bar of 30 times, but its activation energy was 44% (0.21 eV) too high, which misses our bar of 25%. In amorphous InGaZnO₄, HSE06's diffusivity (a geometric mean of eight cells) was off from four measured ones by a factor of 12 (from the logarithms' root mean square), within the bar of 30, being about 12 times too low at 100 °C and 19 times too high at 400. Its activation energy was 54% (0.44 eV) over the slope through those four, which misses the bar of 25%, and the other methods' were 46 to 68% over. The search was widened after the first comparison, in which HSE06 had a factor of 14 and 61%. The four are from one study, by way of a later paper's figure, of films rich in H whose ratio we took to be 1:1:1, and don't lie on one line: deuterium's slope up to 200 °C is 0.89 eV, and H's from 300 °C is 1.29. In crystalline ZnO, where we set no bar as measured slopes disagree, HSE06's diffusivity at 300 °C was about 85 times two measured ones, which traps may lower. Models of films' anneals and transistors' drift that were built on like calculations have missed their tests against measurements."], "members": [{"member": "cell 2, site 126", "note": "Its own metals are In.", "r²SCAN": 1.23, "HSE06": 1.18, "DD-PBE0": 1.21, "HISS": 1.24, "HSE06, relaxed": 1.18}, {"member": "cell 3, site 106", "note": "Its own metals are InZn.", "HSE06": 1.01, "DD-PBE0": 1.09, "HISS": 1.34, "HSE06, relaxed": 1.0}, {"member": "cell 3, site 118", "note": "Its own metals are InZn.", "r²SCAN": 1.09, "HSE06": 1.07, "DD-PBE0": 1.11, "HISS": 1.25, "HSE06, relaxed": 1.08}, {"member": "cell 4, site 81", "note": "Its own metals are In.", "HSE06": 0.87, "DD-PBE0": 0.92, "HISS": 1.03, "HSE06, relaxed": 0.86}, {"member": "cell 5, site 151", "note": "Its own metals are InGa.", "r²SCAN": 1.09, "HSE06": 1.09, "DD-PBE0": 1.14, "HISS": 1.31, "HSE06, relaxed": 1.1}, {"member": "cell 5, site 157", "note": "Its own metals are Ga.", "r²SCAN": 1.13, "HSE06": 1.23, "DD-PBE0": 1.32, "HISS": 1.6, "HSE06, relaxed": 1.23}, {"member": "cell 5, site 163", "note": "Its own metals are GaZn. Its defect led to a lower form of the cell.", "r²SCAN": 1.12, "HSE06": 1.16, "DD-PBE0": 1.19, "HISS": 1.23, "HSE06, relaxed": 1.14}, {"member": "cell 6, site 119", "note": "Its own metals are Ga2.", "HSE06": 1.51, "DD-PBE0": 1.57, "HISS": 1.73, "HSE06, relaxed": 1.51}, {"member": "cell 6, site 138", "note": "Its own metals are InGa.", "r²SCAN": 0.8, "HSE06": 0.84, "DD-PBE0": 0.89, "HISS": 1.01, "HSE06, relaxed": 0.85}, {"member": "cell 6, site 161", "note": "Its own metals are Ga.", "HSE06": 1.54, "DD-PBE0": 1.59, "HISS": 1.72, "HSE06, relaxed": 1.55}, {"member": "cell 7, site 159", "note": "Its own metals are GaZn.", "DD-PBE0": 1.0, "HISS": 1.11, "HSE06, relaxed": 0.96}, {"member": "cell 7, site 73", "note": "Its own metals are InGa.", "r²SCAN": 0.79, "HSE06": 0.86, "DD-PBE0": 0.89, "HISS": 0.92, "HSE06, relaxed": 0.88}, {"member": "cell 8, site 122", "note": "Its own metals are Ga.", "r²SCAN": 1.25, "HSE06": 1.3, "DD-PBE0": 1.35, "HISS": 1.5, "HSE06, relaxed": 1.3}, {"member": "cell 8, site 164", "note": "Its own metals are Zn2. Its defect led to a lower form of the cell. In r²SCAN it would probably ionise first.", "r²SCAN": 2.0, "HSE06": 2.08, "DD-PBE0": 2.14, "HISS": 2.3, "HSE06, relaxed": 2.07}]}]}